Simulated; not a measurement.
{"material": "O in Ir at 800 K", "family": "solutes at the grain boundaries of liners, plugs and other chip metals", "design": {"metal": "Ir", "solute": "O", "kelvin": 800}, "subject": "A solute's segregation to high-angle grain boundaries of a metal", "method": "The DFT code: r²SCAN with PAW at 420 eV and Gaussian smearing of 0.2 eV, extrapolated to none, with spin where the host is Co, and a starting spin on solutes that may keep one. One solute lies in a crystal of 96 to 128 atoms, or at one of three high-angle boundaries in a periodic bicrystal of 80 to 112. The learned potential PET-OMat (or PET-MAD, for Ti, and for O and F in Co, Mo and W) picks up to four sites at each, and DFT relaxes them. The boundaries' widths, the harmonic vibrations and the thermal expansion come from such a potential. White and Coghlan's isotherm combines the sites. Each energy is corrected, from DFT's stress, for the strain that the cell would release if the grain could swell or the boundary widen. The boundary's stiffness is the potential's.", "check_against_measurements": {"summary": "No usable free energy of one solute was found measured in any of these metals, so the checks are on others. On fourteen pairs in Cu, Ni, Al, Pt and Nb, the change between two solutes was 0.28 eV off, against 0.46 for predicting no change, and on ten in Fe it was 0.55 against 0.35, mostly since P and S were 1.1 and 0.7 eV too strong, with nearly every large change in the right direction. The measured values were about 0.6 of ours, so the error grows with the strength. Four pairs in hcp metals were checked, which is too few for a verdict. Ca and Y in Mg (−0.37 and −0.25 eV) were near the −0.32 and −0.27 that we derived from single boundaries' profiles (Mouhib 2024, whose own value from the peak is about −0.16, and Robson 2016). Co and Cr in Zr were too strong by 1.2 and 0.5 eV, against tracer diffusion's −0.07 and 0 (Corvalán Moya 2007), and the cause is unchecked. In an as-grown Ru film, which needn't be at equilibrium, one impurity that segregates in our calculation wasn't enriched at the boundaries (Wang and co-workers). Nothing checks the deepest site or the added volume, and the clean boundaries' energies, which the reports print, failed a check against hot metals, by threefold in W and Mo.", "properties": {"free energy of segregation to the boundaries": {"bar": "unchecked", "least_change_taken_as_resolved": "0.7 eV"}}, "failed": {"a clean boundary's energy": "an error in a change of 0.60 in the logarithm, against a bar of 0.30 and 0.50 for predicting no change"}}, "limits": "Three ordered boundaries stand for a polycrystal's. The sites fill independently, so solutes neither attract nor repel one another, beyond their own images 5 to 10 Å away. Whether the solute would dissolve or precipitate isn't tested. A site is set aside if the boundary rebuilds around it and stays so without the solute. In the small cell one grain can slide about 1 Å towards a solute. Such sites are kept, and their number is rough. A solute with no preference comes out near −0.05 eV, since the sites that are counted can make several monolayers. The boundaries in Ti, hcp Co and Au include twins or other boundaries of low energy, since some that are more general rebuild in the potential. r²SCAN in the DFT code gives hcp Co a fault of −75 mJ/m², against a measured 27 (Korner 1983), and magnetises Pd, which is held nonmagnetic here. The causes are unchecked. A solute with spin starts from one state in each cell, and no lower one is sought. In test cells of non-magnetic metals, of which only Cu's had a grain boundary, other starts lowered none by more than 0.13 eV, except Co in Au (0.7 eV). At the twist boundaries of Ti and hcp Co, the k-mesh lacks some of the cell's symmetry along its long axis, which the DFT code may warn of. The effect wasn't measured.", "values": [{"property": "volume that one dissolved atom adds", "value": 0.693, "unit": "Å³"}, {"property": "free energy of segregation to the boundaries", "value": -1.238, "unit": "eV"}, {"property": "segregation energy at the deepest site that was calculated", "value": -1.461, "unit": "eV"}], "free_energy_of_segregation_eV_by_kelvin": {"400": -1.223, "500": -1.234, "600": -1.239, "700": -1.239, "800": -1.238, "900": -1.236}, "report": "Ir is fcc here, with a = 3.844 Å and a bulk modulus of 377 GPa.\nIn the grain, O (in place of one Ir, 3 neighbours at 1.98 Å and the next at 2.98) changes the volume by +0.69 Å³, or +5% of one Ir atom's. The learned potential PET-OMat relaxed that cell, and r²SCAN relaxed it further.\nAnother site there (interstitial, 4 neighbours at 1.94 Å and the next at 3.19) is 0.22 eV higher.\nThe energy to move one O from the grain to each site, without vibrations, so that a negative one attracts it. The learned potential PET-OMat picked and first relaxed these sites, and r²SCAN in the DFT code relaxed them further wherever its forces asked for that. A site's number names a place in that clean boundary, and is the same for every solute in this metal. Its count can take in other sites that are nearly alike.\n  Σ5(210) tilt, clean 1.67 J/m² at 0 K:\n    -1.46 eV, counted as 6.1 sites/nm² (interstitial, 5 neighbours at 2.02–2.56 Å and the next at 3.02)\n    -1.14 eV, counted as 6.1 sites/nm² (interstitial, 3 neighbours at 1.93 Å and the next at 2.85)\n    -1.10 eV, counted as 6.1 sites/nm² (in place of one Ir, 1.2 Å from site 1, 3 neighbours at 1.95–2.17 Å and the next at 2.62)\n  Σ9(221) tilt, clean 1.33 J/m² at 0 K:\n    -0.79 eV, counted as 7.5 sites/nm² (in place of one Ir, 1.0 Å from site 2, with like sites only 2.72 Å apart, 3 neighbours at 2.03–2.12 Å and the next at 2.76)\n    -0.62 eV, counted as 9.0 sites/nm² (interstitial, with like sites only 2.72 Å apart, 5 neighbours at 1.92–2.45 Å and the next at 2.91)\n    -0.47 eV, counted as 9.0 sites/nm² (interstitial, with like sites only 2.72 Å apart, 3 neighbours at 2.01–2.02 Å and the next at 2.48)\n  Σ5(100) twist, clean 1.35 J/m² at 0 K:\n    -1.39 eV, counted as 5.4 sites/nm² (interstitial, 4 neighbours at 1.96 Å and the next at 3.20)\n    -0.92 eV, counted as 21.7 sites/nm² (interstitial, with like sites only 2.06 Å apart, 4 neighbours at 2.00 Å and the next at 3.05)\n    -0.90 eV, counted as 10.8 sites/nm² (in place of one Ir, 1.0 Å from site 1, with like sites only 2.50 Å apart, 3 neighbours at 1.92–2.13 Å and the next at 2.63)\nTo the three boundaries together, at 800 K and a quarter of a monolayer, the free energy of segregation is -1.24 eV. It would be -1.19 without the vibrations and thermal expansion, which are the learned potential's, on the structures that it relaxed.", "cells": [{"cell": "clean grain", "k_mesh": [6, 6, 6], "energy_eV": -1290461.7079003535, "stress_GPa": [[-0.1337, -0.0, -0.0], [-0.0, -0.1337, 0.0], [-0.0, 0.0, -0.1337]], "total_site_moment_bohr_magnetons": 0.0, "start_made_by": "the ideal lattice", "start_angstrom": {"symbols": ["Ir", "Ir", "Ir", "Ir", "Ir", "Ir", "Ir", "Ir", "Ir", "Ir", "Ir", "Ir", "Ir", "Ir", "Ir", "Ir", "Ir", "Ir", "Ir", "Ir", "Ir", "Ir", "Ir", "Ir", "Ir", "Ir", "Ir", "Ir", "Ir", "Ir", "Ir", "Ir", "Ir", "Ir", "Ir", "Ir", "Ir", "Ir", "Ir", "Ir", "Ir", "Ir", "Ir", "Ir", "Ir", "Ir", "Ir", "Ir", "Ir", "Ir", "Ir", "Ir", "Ir", "Ir", "Ir", "Ir", "Ir", "Ir", "Ir", "Ir", "Ir", "Ir", "Ir", "Ir", "Ir", "Ir", "Ir", "Ir", "Ir", "Ir", "Ir", "Ir", "Ir", "Ir", "Ir", "Ir", "Ir", "Ir", "Ir", "Ir", "Ir", "Ir", "Ir", "Ir", "Ir", "Ir", "Ir", "Ir", "Ir", "Ir", "Ir", "Ir", "Ir", "Ir", "Ir", "Ir", "Ir", "Ir", "Ir", "Ir", "Ir", "Ir", "Ir", "Ir", "Ir", "Ir", "Ir", "Ir"], "cell": [[11.5329, 0.0, 0.0], [0.0, 11.5329, 0.0], [0.0, 0.0, 11.5329]], "positions": [[0.0, 0.0, 0.0], [0.0, 1.92215, 1.92215], [1.92215, 0.0, 1.92215], [1.92215, 1.92215, 0.0], [0.0, 0.0, 3.8443], [0.0, 1.92215, 5.76645], [1.92215, 0.0, 5.76645], [1.92215, 1.92215, 3.8443], [0.0, 0.0, 7.6886], [0.0, 1.92215, 9.61075], [1.92215, 0.0, 9.61075], [1.92215, 1.92215, 7.6886], [0.0, 3.8443, 0.0], [0.0, 5.76645, 1.92215], [1.92215, 3.8443, 1.92215], [1.92215, 5.76645, 0.0], [0.0, 3.8443, 3.8443], [0.0, 5.76645, 5.76645], [1.92215, 3.8443, 5.76645], [1.92215, 5.76645, 3.8443], [0.0, 3.8443, 7.6886], [0.0, 5.76645, 9.61075], [1.92215, 3.8443, 9.61075], [1.92215, 5.76645, 7.6886], [0.0, 7.6886, 0.0], [0.0, 9.61075, 1.92215], [1.92215, 7.6886, 1.92215], [1.92215, 9.61075, 0.0], [0.0, 7.6886, 3.8443], [0.0, 9.61075, 5.76645], [1.92215, 7.6886, 5.76645], [1.92215, 9.61075, 3.8443], [0.0, 7.6886, 7.6886], [0.0, 9.61075, 9.61075], [1.92215, 7.6886, 9.61075], [1.92215, 9.61075, 7.6886], [3.8443, 0.0, 0.0], [3.8443, 1.92215, 1.92215], [5.76645, 0.0, 1.92215], [5.76645, 1.92215, 0.0], [3.8443, 0.0, 3.8443], [3.8443, 1.92215, 5.76645], [5.76645, 0.0, 5.76645], [5.76645, 1.92215, 3.8443], [3.8443, 0.0, 7.6886], [3.8443, 1.92215, 9.61075], [5.76645, 0.0, 9.61075], [5.76645, 1.92215, 7.6886], [3.8443, 3.8443, 0.0], [3.8443, 5.76645, 1.92215], [5.76645, 3.8443, 1.92215], [5.76645, 5.76645, 0.0], [3.8443, 3.8443, 3.8443], [3.8443, 5.76645, 5.76645], [5.76645, 3.8443, 5.76645], [5.76645, 5.76645, 3.8443], [3.8443, 3.8443, 7.6886], [3.8443, 5.76645, 9.61075], [5.76645, 3.8443, 9.61075], [5.76645, 5.76645, 7.6886], [3.8443, 7.6886, 0.0], [3.8443, 9.61075, 1.92215], [5.76645, 7.6886, 1.92215], [5.76645, 9.61075, 0.0], [3.8443, 7.6886, 3.8443], [3.8443, 9.61075, 5.76645], [5.76645, 7.6886, 5.76645], [5.76645, 9.61075, 3.8443], [3.8443, 7.6886, 7.6886], [3.8443, 9.61075, 9.61075], [5.76645, 7.6886, 9.61075], [5.76645, 9.61075, 7.6886], [7.6886, 0.0, 0.0], [7.6886, 1.92215, 1.92215], [9.61075, 0.0, 1.92215], [9.61075, 1.92215, 0.0], [7.6886, 0.0, 3.8443], [7.6886, 1.92215, 5.76645], [9.61075, 0.0, 5.76645], [9.61075, 1.92215, 3.8443], [7.6886, 0.0, 7.6886], [7.6886, 1.92215, 9.61075], [9.61075, 0.0, 9.61075], [9.61075, 1.92215, 7.6886], [7.6886, 3.8443, 0.0], [7.6886, 5.76645, 1.92215], [9.61075, 3.8443, 1.92215], [9.61075, 5.76645, 0.0], [7.6886, 3.8443, 3.8443], [7.6886, 5.76645, 5.76645], [9.61075, 3.8443, 5.76645], [9.61075, 5.76645, 3.8443], [7.6886, 3.8443, 7.6886], [7.6886, 5.76645, 9.61075], [9.61075, 3.8443, 9.61075], [9.61075, 5.76645, 7.6886], [7.6886, 7.6886, 0.0], [7.6886, 9.61075, 1.92215], [9.61075, 7.6886, 1.92215], [9.61075, 9.61075, 0.0], [7.6886, 7.6886, 3.8443], [7.6886, 9.61075, 5.76645], [9.61075, 7.6886, 5.76645], [9.61075, 9.61075, 3.8443], [7.6886, 7.6886, 7.6886], [7.6886, 9.61075, 9.61075], [9.61075, 7.6886, 9.61075], [9.61075, 9.61075, 7.6886]]}, "relaxed_by_dft_angstrom": {"symbols": ["Ir", "Ir", "Ir", "Ir", "Ir", "Ir", "Ir", "Ir", "Ir", "Ir", "Ir", "Ir", "Ir", "Ir", "Ir", "Ir", "Ir", "Ir", "Ir", "Ir", "Ir", "Ir", "Ir", "Ir", "Ir", "Ir", "Ir", "Ir", "Ir", "Ir", "Ir", "Ir", "Ir", "Ir", "Ir", "Ir", "Ir", "Ir", "Ir", "Ir", "Ir", "Ir", "Ir", "Ir", "Ir", "Ir", "Ir", "Ir", "Ir", "Ir", "Ir", "Ir", "Ir", "Ir", "Ir", "Ir", "Ir", "Ir", "Ir", "Ir", "Ir", "Ir", "Ir", "Ir", "Ir", "Ir", "Ir", "Ir", "Ir", "Ir", "Ir", "Ir", "Ir", "Ir", "Ir", "Ir", "Ir", "Ir", "Ir", "Ir", "Ir", "Ir", "Ir", "Ir", "Ir", "Ir", "Ir", "Ir", "Ir", "Ir", "Ir", "Ir", "Ir", "Ir", "Ir", "Ir", "Ir", "Ir", "Ir", "Ir", "Ir", "Ir", "Ir", "Ir", "Ir", "Ir", "Ir", "Ir"], "cell": [[11.5329, 0.0, 0.0], [0.0, 11.5329, 0.0], [0.0, 0.0, 11.5329]], "positions": [[-0.0, -0.0, -0.0], [-0.0, 1.92215, 1.92215], [1.92215, -0.0, 1.92215], [1.92215, 1.92215, -0.0], [-0.0, -0.0, 3.8443], [-0.0, 1.92215, 5.76645], [1.92215, -0.0, 5.76645], [1.92215, 1.92215, 3.8443], [-0.0, -0.0, 7.6886], [-0.0, 1.92215, 9.61075], [1.92215, -0.0, 9.61075], [1.92215, 1.92215, 7.6886], [-0.0, 3.8443, -0.0], [-0.0, 5.76645, 1.92215], [1.92215, 3.8443, 1.92215], [1.92215, 5.76645, -0.0], [-0.0, 3.8443, 3.8443], [-0.0, 5.76645, 5.76645], [1.92215, 3.8443, 5.76645], [1.92215, 5.76645, 3.8443], [-0.0, 3.8443, 7.6886], [-0.0, 5.76645, 9.61075], [1.92215, 3.8443, 9.61075], [1.92215, 5.76645, 7.6886], [-0.0, 7.6886, -0.0], [-0.0, 9.61075, 1.92215], [1.92215, 7.6886, 1.92215], [1.92215, 9.61075, -0.0], [-0.0, 7.6886, 3.8443], [-0.0, 9.61075, 5.76645], [1.92215, 7.6886, 5.76645], [1.92215, 9.61075, 3.8443], [-0.0, 7.6886, 7.6886], [-0.0, 9.61075, 9.61075], [1.92215, 7.6886, 9.61075], [1.92215, 9.61075, 7.6886], [3.8443, -0.0, -0.0], [3.8443, 1.92215, 1.92215], [5.76645, -0.0, 1.92215], [5.76645, 1.92215, -0.0], [3.8443, -0.0, 3.8443], [3.8443, 1.92215, 5.76645], [5.76645, -0.0, 5.76645], [5.76645, 1.92215, 3.8443], [3.8443, -0.0, 7.6886], [3.8443, 1.92215, 9.61075], [5.76645, -0.0, 9.61075], [5.76645, 1.92215, 7.6886], [3.8443, 3.8443, -0.0], [3.8443, 5.76645, 1.92215], [5.76645, 3.8443, 1.92215], [5.76645, 5.76645, -0.0], [3.8443, 3.8443, 3.8443], [3.8443, 5.76645, 5.76645], [5.76645, 3.8443, 5.76645], [5.76645, 5.76645, 3.8443], [3.8443, 3.8443, 7.6886], [3.8443, 5.76645, 9.61075], [5.76645, 3.8443, 9.61075], [5.76645, 5.76645, 7.6886], [3.8443, 7.6886, -0.0], [3.8443, 9.61075, 1.92215], [5.76645, 7.6886, 1.92215], [5.76645, 9.61075, -0.0], [3.8443, 7.6886, 3.8443], [3.8443, 9.61075, 5.76645], [5.76645, 7.6886, 5.76645], [5.76645, 9.61075, 3.8443], [3.8443, 7.6886, 7.6886], [3.8443, 9.61075, 9.61075], [5.76645, 7.6886, 9.61075], [5.76645, 9.61075, 7.6886], [7.6886, -0.0, -0.0], [7.6886, 1.92215, 1.92215], [9.61075, -0.0, 1.92215], [9.61075, 1.92215, -0.0], [7.6886, -0.0, 3.8443], [7.6886, 1.92215, 5.76645], [9.61075, -0.0, 5.76645], [9.61075, 1.92215, 3.8443], [7.6886, -0.0, 7.6886], [7.6886, 1.92215, 9.61075], [9.61075, -0.0, 9.61075], [9.61075, 1.92215, 7.6886], [7.6886, 3.8443, -0.0], [7.6886, 5.76645, 1.92215], [9.61075, 3.8443, 1.92215], [9.61075, 5.76645, -0.0], [7.6886, 3.8443, 3.8443], [7.6886, 5.76645, 5.76645], [9.61075, 3.8443, 5.76645], [9.61075, 5.76645, 3.8443], [7.6886, 3.8443, 7.6886], [7.6886, 5.76645, 9.61075], [9.61075, 3.8443, 9.61075], [9.61075, 5.76645, 7.6886], [7.6886, 7.6886, -0.0], [7.6886, 9.61075, 1.92215], [9.61075, 7.6886, 1.92215], [9.61075, 9.61075, -0.0], [7.6886, 7.6886, 3.8443], [7.6886, 9.61075, 5.76645], [9.61075, 7.6886, 5.76645], [9.61075, 9.61075, 3.8443], [7.6886, 7.6886, 7.6886], [7.6886, 9.61075, 9.61075], [9.61075, 7.6886, 9.61075], [9.61075, 9.61075, 7.6886]]}}, {"cell": "grain with one O", "site": "in place of one Ir, 3 neighbours at 1.98 Å and the next at 2.98", "energy_from_the_grain_eV": 0.0, "k_mesh": [6, 6, 6], "energy_eV": -1279077.1571773747, "stress_GPa": [[-0.3042, -0.253, -0.253], [-0.253, -0.3042, 0.253], [-0.253, 0.253, -0.3042]], "total_site_moment_bohr_magnetons": 0.0, "start_made_by": "relaxation in the learned potential PET-OMat", "start_angstrom": {"symbols": ["O", "Ir", "Ir", "Ir", "Ir", "Ir", "Ir", "Ir", "Ir", "Ir", "Ir", "Ir", "Ir", "Ir", "Ir", "Ir", "Ir", "Ir", "Ir", "Ir", "Ir", "Ir", "Ir", "Ir", "Ir", "Ir", "Ir", "Ir", "Ir", "Ir", "Ir", "Ir", "Ir", "Ir", "Ir", "Ir", "Ir", "Ir", "Ir", "Ir", "Ir", "Ir", "Ir", "Ir", "Ir", "Ir", "Ir", "Ir", "Ir", "Ir", "Ir", "Ir", "Ir", "Ir", "Ir", "Ir", "Ir", "Ir", "Ir", "Ir", "Ir", "Ir", "Ir", "Ir", "Ir", "Ir", "Ir", "Ir", "Ir", "Ir", "Ir", "Ir", "Ir", "Ir", "Ir", "Ir", "Ir", "Ir", "Ir", "Ir", "Ir", "Ir", "Ir", "Ir", "Ir", "Ir", "Ir", "Ir", "Ir", "Ir", "Ir", "Ir", "Ir", "Ir", "Ir", "Ir", "Ir", "Ir", "Ir", "Ir", "Ir", "Ir", "Ir", "Ir", "Ir", "Ir", "Ir", "Ir"], "cell": [[11.5329, 0.0, 0.0], [0.0, 11.5329, 0.0], [0.0, 0.0, 11.5329]], "positions": [[0.615083, -0.611437, -0.608165], [0.000288, 1.90322, 1.906492], [1.918933, 0.022164, 1.956621], [1.918933, 1.953349, 0.025436], [-0.006791, 0.010438, 3.83507], [-0.004555, 1.934267, 5.774685], [1.914745, 0.00871, 5.778663], [1.918669, 1.930434, 3.853978], [-0.014737, 0.018383, 7.709973], [-0.018518, 1.953349, 9.620886], [1.944122, 0.10144, 9.595697], [1.918855, 1.933762, 7.691757], [-0.006791, 3.831798, 0.01371], [-0.004555, 5.771413, 1.937539], [1.918669, 3.850706, 1.933706], [1.914745, 5.775391, 0.011982], [-0.002449, 3.841303, 3.844575], [3e-05, 5.755957, 5.759229], [1.923288, 3.851114, 5.78495], [1.923288, 5.781678, 3.854386], [-0.004955, 3.856823, 7.695937], [-0.005064, 5.775391, 9.625073], [1.919164, 3.855813, 9.620654], [1.913777, 5.779489, 7.699714], [-0.014737, 7.706701, 0.021655], [-0.018518, 9.617614, 1.956621], [1.918855, 7.688485, 1.937034], [1.944122, 9.592425, 0.104712], [-0.004955, 7.692665, 3.860095], [-0.005064, 9.621802, 5.778663], [1.913777, 7.696442, 5.782761], [1.919164, 9.617382, 3.859085], [-0.004429, 7.702113, 7.705385], [-0.097794, 9.592425, 9.595697], [1.919658, 7.695537, 9.62016], [1.919658, 9.616888, 7.698809], [3.829845, 0.018383, 0.021655], [3.840182, 1.934491, 1.937763], [5.765133, 0.008201, 1.937539], [5.765133, 1.934267, 0.011473], [3.843882, 0.008602, 3.860095], [3.845842, 1.93117, 5.775512], [5.78059, 0.003616, 5.759229], [5.764966, 1.933415, 3.856766], [3.834433, 0.008076, 7.705385], [3.848061, 1.933762, 9.620964], [5.761155, 0.00871, 9.625073], [5.764306, 1.93117, 7.693977], [3.843882, 3.856823, 0.011874], [3.845842, 5.77224, 1.934442], [5.764966, 3.853494, 1.936687], [5.78059, 5.755957, 0.006888], [3.838231, 3.853532, 3.856804], [3.838516, 5.775506, 5.778778], [5.762296, 3.855997, 5.777522], [5.762296, 5.77425, 3.859269], [3.841673, 3.856731, 7.698146], [3.840104, 5.779489, 9.626041], [5.754868, 3.851114, 9.61653], [5.761041, 5.775506, 7.701302], [3.834433, 7.702113, 0.011348], [3.848061, 9.617692, 1.937034], [5.764306, 7.690705, 1.934442], [5.761155, 9.621802, 0.011982], [3.841673, 7.694874, 3.860003], [3.840104, 9.622769, 5.782761], [5.761041, 7.69803, 5.778778], [5.754868, 9.613258, 3.854386], [3.836591, 7.699955, 7.703227], [3.841009, 9.616888, 9.62016], [5.757057, 7.696442, 9.626041], [5.757057, 9.622769, 7.699714], [7.704749, 0.010438, 0.01371], [7.690987, 1.926937, 1.930209], [9.633327, 0.003359, 1.906492], [9.633327, 1.90322, 0.00663], [7.695243, 0.006095, 3.844575], [7.683052, 1.933415, 5.774852], [9.602279, 0.008201, 5.774685], [9.609609, 1.926937, 3.848832], [7.679724, 0.008602, 7.695937], [7.685841, 1.930434, 9.621149], [9.583197, 0.022164, 9.620886], [9.602055, 1.934491, 7.699636], [7.695243, 3.841303, 0.009367], [7.683052, 5.77158, 1.936687], [9.609609, 3.84556, 1.930209], [9.602279, 5.771413, 0.011473], [7.687642, 3.848904, 3.852176], [7.680549, 5.77425, 5.777522], [9.603132, 3.853494, 5.774852], [9.603132, 5.77158, 3.856766], [7.683015, 3.853532, 7.701587], [7.685433, 5.781678, 9.61653], [9.606113, 3.850706, 9.621149], [9.605376, 5.77224, 7.693977], [7.679724, 7.692665, 0.011874], [7.685841, 9.617877, 1.933706], [9.602055, 7.696364, 1.937763], [9.583197, 9.617614, 0.025436], [7.683015, 7.698315, 3.856804], [7.685433, 9.613258, 5.78495], [9.605376, 7.690705, 5.775512], [9.606113, 9.617877, 3.853978], [7.679815, 7.694874, 7.698146], [7.680733, 9.617382, 9.620654], [9.602784, 7.688485, 9.620964], [9.602784, 9.617692, 7.691757]]}, "relaxed_by_dft_angstrom": {"symbols": ["O", "Ir", "Ir", "Ir", "Ir", "Ir", "Ir", "Ir", "Ir", "Ir", "Ir", "Ir", "Ir", "Ir", "Ir", "Ir", "Ir", "Ir", "Ir", "Ir", "Ir", "Ir", "Ir", "Ir", "Ir", "Ir", "Ir", "Ir", "Ir", "Ir", "Ir", "Ir", "Ir", "Ir", "Ir", "Ir", "Ir", "Ir", "Ir", "Ir", "Ir", "Ir", "Ir", "Ir", "Ir", "Ir", "Ir", "Ir", "Ir", "Ir", "Ir", "Ir", "Ir", "Ir", "Ir", "Ir", "Ir", "Ir", "Ir", "Ir", "Ir", "Ir", "Ir", "Ir", "Ir", "Ir", "Ir", "Ir", "Ir", "Ir", "Ir", "Ir", "Ir", "Ir", "Ir", "Ir", "Ir", "Ir", "Ir", "Ir", "Ir", "Ir", "Ir", "Ir", "Ir", "Ir", "Ir", "Ir", "Ir", "Ir", "Ir", "Ir", "Ir", "Ir", "Ir", "Ir", "Ir", "Ir", "Ir", "Ir", "Ir", "Ir", "Ir", "Ir", "Ir", "Ir", "Ir", "Ir"], "cell": [[11.5329, 0.0, 0.0], [0.0, 11.5329, 0.0], [0.0, 0.0, 11.5329]], "positions": [[0.680981, -0.677335, -0.674063], [-0.001081, 1.901094, 1.904366], [1.913068, 0.022233, 1.951188], [1.913068, 1.947916, 0.025505], [-0.007531, 0.011178, 3.833546], [-0.006089, 1.93604, 5.773566], [1.91334, 0.00967, 5.778273], [1.918639, 1.931294, 3.854169], [-0.017057, 0.020703, 7.710937], [-0.018586, 1.947916, 9.626751], [1.960304, 0.130277, 9.579514], [1.917914, 1.942182, 7.687341], [-0.007531, 3.830274, 0.01445], [-0.006089, 5.770294, 1.939312], [1.918639, 3.850897, 1.934566], [1.91334, 5.775002, 0.012942], [-0.002737, 3.841575, 3.844847], [-0.001601, 5.756667, 5.759939], [1.923384, 3.854763, 5.783369], [1.923384, 5.780097, 3.858035], [-0.005266, 3.857687, 7.695987], [-0.006023, 5.775002, 9.626479], [1.918424, 3.855608, 9.621394], [1.912086, 5.781954, 7.70141], [-0.017057, 7.707665, 0.023975], [-0.018586, 9.623479, 1.951188], [1.917914, 7.68407, 1.945454], [1.960304, 9.576242, 0.133549], [-0.005266, 7.692715, 3.860958], [-0.006023, 9.623207, 5.778273], [1.912086, 7.698139, 5.785226], [1.918424, 9.618122, 3.85888], [-0.005656, 7.695808, 7.69908], [-0.126631, 9.576242, 9.579514], [1.915964, 7.699921, 9.623854], [1.915964, 9.620582, 7.703193], [3.828881, 0.020703, 0.023975], [3.840449, 1.93439, 1.937662], [5.766253, 0.009736, 1.939312], [5.766253, 1.93604, 0.013008], [3.843831, 0.008913, 3.860958], [3.846354, 1.932116, 5.77527], [5.77988, 0.005248, 5.759939], [5.764583, 1.935048, 3.859346], [3.840739, 0.009302, 7.69908], [3.852477, 1.942182, 9.621904], [5.761545, 0.00967, 9.626479], [5.764548, 1.932116, 7.693464], [3.843831, 3.857687, 0.012185], [3.846354, 5.771998, 1.935388], [5.764583, 3.856074, 1.93832], [5.77988, 5.756667, 0.00852], [3.835661, 3.853895, 3.857167], [3.838045, 5.776673, 5.779945], [5.762058, 3.855982, 5.777761], [5.762058, 5.774489, 3.859254], [3.840371, 3.859902, 7.699448], [3.838408, 5.781954, 9.627732], [5.75645, 3.854763, 9.616434], [5.759873, 5.776673, 7.701774], [3.840739, 7.695808, 0.012574], [3.852477, 9.618632, 1.945454], [5.764548, 7.690192, 1.935388], [5.761545, 9.623207, 0.012942], [3.840371, 7.696176, 3.863174], [3.838408, 9.62446, 5.785226], [5.759873, 7.698502, 5.779945], [5.75645, 9.613162, 3.858035], [3.835534, 7.701013, 7.704285], [3.836625, 9.620582, 9.623854], [5.754592, 7.698139, 9.627732], [5.754592, 9.62446, 7.70141], [7.706272, 0.011178, 0.01445], [7.690458, 1.927025, 1.930297], [9.635453, 0.004728, 1.904366], [9.635453, 1.901094, 0.008], [7.694971, 0.006384, 3.844847], [7.680472, 1.935048, 5.775235], [9.600507, 0.009736, 5.773566], [9.609521, 1.927025, 3.84936], [7.67886, 0.008913, 7.695987], [7.685649, 1.931294, 9.621179], [9.58863, 0.022233, 9.626751], [9.602157, 1.93439, 7.699369], [7.694971, 3.841575, 0.009656], [7.680472, 5.771963, 1.93832], [9.609521, 3.846088, 1.930297], [9.600507, 5.770294, 0.013008], [7.689122, 3.847424, 3.850696], [7.680564, 5.774489, 5.777761], [9.601499, 3.856074, 5.775235], [9.601499, 5.771963, 3.859346], [7.682651, 3.853895, 7.704157], [7.681783, 5.780097, 9.616434], [9.605252, 3.850897, 9.621179], [9.604431, 5.771998, 7.693464], [7.67886, 7.692715, 0.012185], [7.685649, 9.617907, 1.934566], [9.602157, 7.696097, 1.937662], [9.58863, 9.623479, 0.025505], [7.682651, 7.700885, 3.857167], [7.681783, 9.613162, 5.783369], [9.604431, 7.690192, 5.77527], [9.605252, 9.617907, 3.854169], [7.676645, 7.696176, 7.699448], [7.680938, 9.618122, 9.621394], [9.594364, 7.68407, 9.621904], [9.594364, 9.618632, 7.687341]]}}, {"cell": "grain with one O", "site": "interstitial, 4 neighbours at 1.94 Å and the next at 3.19", "energy_from_the_grain_eV": 0.223, "k_mesh": [6, 6, 6], "energy_eV": -1291025.553763198, "stress_GPa": [[-2.9516, 0.0, -0.0], [0.0, -2.9516, 0.0], [-0.0, 0.0, -2.9516]], "total_site_moment_bohr_magnetons": 0.0, "start_made_by": "relaxation in the learned potential PET-OMat", "start_angstrom": {"symbols": ["Ir", "Ir", "Ir", "Ir", "Ir", "Ir", "Ir", "Ir", "Ir", "Ir", "Ir", "Ir", "Ir", "Ir", "Ir", "Ir", "Ir", "Ir", "Ir", "Ir", "Ir", "Ir", "Ir", "Ir", "Ir", "Ir", "Ir", "Ir", "Ir", "Ir", "Ir", "Ir", "Ir", "Ir", "Ir", "Ir", "Ir", "Ir", "Ir", "Ir", "Ir", "Ir", "Ir", "Ir", "Ir", "Ir", "Ir", "Ir", "Ir", "Ir", "Ir", "Ir", "Ir", "Ir", "Ir", "Ir", "Ir", "Ir", "Ir", "Ir", "Ir", "Ir", "Ir", "Ir", "Ir", "Ir", "Ir", "Ir", "Ir", "Ir", "Ir", "Ir", "Ir", "Ir", "Ir", "Ir", "Ir", "Ir", "Ir", "Ir", "Ir", "Ir", "Ir", "Ir", "Ir", "Ir", "Ir", "Ir", "Ir", "Ir", "Ir", "Ir", "Ir", "Ir", "Ir", "Ir", "Ir", "Ir", "Ir", "Ir", "Ir", "Ir", "Ir", "Ir", "Ir", "Ir", "Ir", "Ir", "O"], "cell": [[11.5329, 0.0, 0.0], [0.0, 11.5329, 0.0], [0.0, 0.0, 11.5329]], "positions": [[-0.160607, -0.159135, -0.156503], [-0.160607, 2.086947, 2.089579], [2.085475, -0.159135, 2.089579], [2.085475, 2.086947, -0.156503], [0.00541, 0.006882, 3.851516], [0.000908, 1.925432, 5.778335], [1.92396, 0.00238, 5.778335], [1.919458, 1.92093, 3.851516], [0.000908, 0.00238, 7.687641], [0.00541, 1.92093, 9.61446], [1.919458, 0.006882, 9.61446], [1.92396, 1.925432, 7.687641], [0.00541, 3.848884, 0.009514], [0.000908, 5.775703, 1.928064], [1.919458, 3.848884, 1.923562], [1.92396, 5.775703, 0.005012], [0.003532, 3.891553, 3.894185], [-0.001411, 5.773352, 5.775985], [1.924771, 3.851732, 5.77458], [1.924771, 5.771948, 3.854364], [9.7e-05, 3.851732, 7.691396], [9.7e-05, 5.771948, 9.611612], [1.921336, 3.891553, 9.571791], [1.926279, 5.773352, 7.689992], [0.000908, 7.685009, 0.005012], [0.00541, 9.611828, 1.923562], [1.92396, 7.685009, 1.928064], [1.919458, 9.611828, 0.009514], [9.7e-05, 7.688764, 3.854364], [9.7e-05, 9.60898, 5.77458], [1.926279, 7.68736, 5.775985], [1.921336, 9.569159, 3.894185], [-0.001411, 7.68736, 7.689992], [0.003532, 9.569159, 9.571791], [1.924771, 7.688764, 9.611612], [1.924771, 9.60898, 7.691396], [3.847412, 0.006882, 0.009514], [3.847412, 1.92093, 1.923562], [5.774231, 0.00238, 1.928064], [5.774231, 1.925432, 0.005012], [3.890081, 0.005004, 3.894185], [3.85026, 1.926243, 5.77458], [5.77188, 6.1e-05, 5.775985], [5.770476, 1.926243, 3.854364], [3.85026, 0.001569, 7.691396], [3.890081, 1.922808, 9.571791], [5.770476, 0.001569, 9.611612], [5.77188, 1.927751, 7.689992], [3.890081, 3.891553, 0.007636], [3.85026, 5.771948, 1.928875], [5.770476, 3.851732, 1.928875], [5.77188, 5.773352, 0.002693], [3.841454, 3.842926, 3.845558], [3.846687, 5.769358, 5.77199], [5.767886, 3.848159, 5.77199], [5.767886, 5.769358, 3.850791], [3.849573, 3.851045, 7.682759], [3.849573, 5.780585, 9.612299], [5.779113, 3.851045, 9.612299], [5.769225, 5.770697, 7.692647], [3.85026, 7.688764, 0.004201], [3.890081, 9.569159, 1.92544], [5.77188, 7.68736, 1.930383], [5.770476, 9.60898, 0.004201], [3.849573, 7.680127, 3.853678], [3.849573, 9.609667, 5.783217], [5.769225, 7.690015, 5.773329], [5.779113, 9.609667, 3.853678], [3.846687, 7.691354, 7.693986], [3.841454, 9.617786, 9.620418], [5.767886, 7.691354, 9.615185], [5.767886, 9.612553, 7.693986], [7.683537, 0.00238, 0.005012], [7.683537, 1.925432, 1.928064], [9.610356, 0.006882, 1.923562], [9.610356, 1.92093, 0.009514], [7.687292, 0.001569, 3.854364], [7.685887, 1.927751, 5.775985], [9.607508, 0.001569, 5.77458], [9.567687, 1.922808, 3.894185], [7.685887, 6.1e-05, 7.689992], [7.687292, 1.926243, 9.611612], [9.567687, 0.005004, 9.571791], [9.607508, 1.926243, 7.691396], [7.687292, 3.851732, 0.004201], [7.685887, 5.773352, 1.930383], [9.567687, 3.891553, 1.92544], [9.607508, 5.771948, 0.004201], [7.678655, 3.851045, 3.853678], [7.688543, 5.770697, 5.773329], [9.608194, 3.851045, 5.783217], [9.608194, 5.780585, 3.853678], [7.689882, 3.848159, 7.693986], [7.689882, 5.769358, 9.615185], [9.616314, 3.842926, 9.620418], [9.611081, 5.769358, 7.693986], [7.685887, 7.68736, 0.002693], [7.687292, 9.60898, 1.928875], [9.607508, 7.688764, 1.928875], [9.567687, 9.569159, 0.007636], [7.689882, 7.691354, 3.850791], [7.689882, 9.612553, 5.77199], [9.611081, 7.691354, 5.77199], [9.616314, 9.617786, 3.845558], [7.688543, 7.690015, 7.692647], [7.678655, 9.609667, 9.612299], [9.608194, 7.680127, 9.612299], [9.608194, 9.609667, 7.682759], [0.962434, 0.963906, 0.966538]]}, "relaxed_by_dft_angstrom": {"symbols": ["Ir", "Ir", "Ir", "Ir", "Ir", "Ir", "Ir", "Ir", "Ir", "Ir", "Ir", "Ir", "Ir", "Ir", "Ir", "Ir", "Ir", "Ir", "Ir", "Ir", "Ir", "Ir", "Ir", "Ir", "Ir", "Ir", "Ir", "Ir", "Ir", "Ir", "Ir", "Ir", "Ir", "Ir", "Ir", "Ir", "Ir", "Ir", "Ir", "Ir", "Ir", "Ir", "Ir", "Ir", "Ir", "Ir", "Ir", "Ir", "Ir", "Ir", "Ir", "Ir", "Ir", "Ir", "Ir", "Ir", "Ir", "Ir", "Ir", "Ir", "Ir", "Ir", "Ir", "Ir", "Ir", "Ir", "Ir", "Ir", "Ir", "Ir", "Ir", "Ir", "Ir", "Ir", "Ir", "Ir", "Ir", "Ir", "Ir", "Ir", "Ir", "Ir", "Ir", "Ir", "Ir", "Ir", "Ir", "Ir", "Ir", "Ir", "Ir", "Ir", "Ir", "Ir", "Ir", "Ir", "Ir", "Ir", "Ir", "Ir", "Ir", "Ir", "Ir", "Ir", "Ir", "Ir", "Ir", "Ir", "O"], "cell": [[11.5329, 0.0, 0.0], [0.0, 11.5329, 0.0], [0.0, 0.0, 11.5329]], "positions": [[-0.1577, -0.156228, -0.153596], [-0.1577, 2.08404, 2.086672], [2.082568, -0.156228, 2.086672], [2.082568, 2.08404, -0.153596], [0.002967, 0.004439, 3.853125], [0.001318, 1.925022, 5.775592], [1.92355, 0.00279, 5.775592], [1.921901, 1.923373, 3.853125], [0.001318, 0.00279, 7.690384], [0.002967, 1.923373, 9.612851], [1.921901, 0.004439, 9.612851], [1.92355, 1.925022, 7.690384], [0.002967, 3.850493, 0.007071], [0.001318, 5.77296, 1.927654], [1.921901, 3.850493, 1.926005], [1.92355, 5.77296, 0.005422], [-0.000569, 3.889232, 3.891864], [-0.001617, 5.775746, 5.778378], [1.923636, 3.852091, 5.774893], [1.923636, 5.772261, 3.854723], [0.001232, 3.852091, 7.691083], [0.001232, 5.772261, 9.611253], [1.925437, 3.889232, 9.574112], [1.926485, 5.775746, 7.687598], [0.001318, 7.687752, 0.005422], [0.002967, 9.610219, 1.926005], [1.92355, 7.687752, 1.927654], [1.921901, 9.610219, 0.007071], [0.001232, 7.688451, 3.854723], [0.001232, 9.608621, 5.774893], [1.926485, 7.684966, 5.778378], [1.925437, 9.57148, 3.891864], [-0.001617, 7.684966, 7.687598], [-0.000569, 9.57148, 9.574112], [1.923636, 7.688451, 9.611253], [1.923636, 9.608621, 7.691083], [3.849021, 0.004439, 0.007071], [3.849021, 1.923373, 1.926005], [5.771488, 0.00279, 1.927654], [5.771488, 1.925022, 0.005422], [3.88776, 0.000903, 3.891864], [3.850619, 1.925108, 5.774893], [5.774274, -0.000145, 5.778378], [5.770789, 1.925108, 3.854723], [3.850619, 0.002704, 7.691083], [3.88776, 1.926909, 9.574112], [5.770789, 0.002704, 9.611253], [5.774274, 1.927957, 7.687598], [3.88776, 3.889232, 0.003535], [3.850619, 5.772261, 1.92774], [5.770789, 3.852091, 1.92774], [5.774274, 5.775746, 0.002487], [3.843324, 3.844796, 3.847428], [3.84689, 5.769407, 5.772039], [5.767935, 3.848362, 5.772039], [5.767935, 5.769407, 3.850994], [3.849364, 3.850836, 7.682598], [3.849364, 5.780746, 9.612508], [5.779274, 3.850836, 9.612508], [5.769185, 5.770657, 7.692687], [3.850619, 7.688451, 0.005336], [3.88776, 9.57148, 1.929541], [5.774274, 7.684966, 1.930589], [5.770789, 9.608621, 0.005336], [3.849364, 7.679966, 3.853468], [3.849364, 9.609876, 5.783378], [5.769185, 7.690055, 5.773289], [5.779274, 9.609876, 3.853468], [3.84689, 7.691305, 7.693937], [3.843324, 9.615916, 9.618548], [5.767935, 7.691305, 9.614982], [5.767935, 9.61235, 7.693937], [7.68628, 0.00279, 0.005422], [7.68628, 1.925022, 1.927654], [9.608747, 0.004439, 1.926005], [9.608747, 1.923373, 0.007071], [7.686979, 0.002704, 3.854723], [7.683494, 1.927957, 5.778378], [9.607149, 0.002704, 5.774893], [9.570008, 1.926909, 3.891864], [7.683494, -0.000145, 7.687598], [7.686979, 1.925108, 9.611253], [9.570008, 0.000903, 9.574112], [9.607149, 1.925108, 7.691083], [7.686979, 3.852091, 0.005336], [7.683494, 5.775746, 1.930589], [9.570008, 3.889232, 1.929541], [9.607149, 5.772261, 0.005336], [7.678494, 3.850836, 3.853468], [7.688583, 5.770657, 5.773289], [9.608404, 3.850836, 5.783378], [9.608404, 5.780746, 3.853468], [7.689833, 3.848362, 7.693937], [7.689833, 5.769407, 9.614982], [9.614444, 3.844796, 9.618548], [9.610878, 5.769407, 7.693937], [7.683494, 7.684966, 0.002487], [7.686979, 9.608621, 1.92774], [9.607149, 7.688451, 1.92774], [9.570008, 9.57148, 0.003535], [7.689833, 7.691305, 3.850994], [7.689833, 9.61235, 5.772039], [9.610878, 7.691305, 5.772039], [9.614444, 9.615916, 3.847428], [7.688583, 7.690055, 7.692687], [7.678494, 9.609876, 9.612508], [9.608404, 7.679966, 9.612508], [9.608404, 9.609876, 7.682598], [0.962434, 0.963906, 0.966538]]}}, {"cell": "clean Σ5(210) tilt boundary", "k_mesh": [4, 4, 2], "energy_eV": -1051473.5005912539, "stress_GPa": [[4.3526, 0.0093, -0.1325], [0.0093, 4.9771, -0.5506], [-0.1325, -0.5506, -0.8542]], "total_site_moment_bohr_magnetons": 0.0, "start_made_by": "relaxation in the learned potential PET-OMat", "start_angstrom": {"symbols": ["Ir", "Ir", "Ir", "Ir", "Ir", "Ir", "Ir", "Ir", "Ir", "Ir", "Ir", "Ir", "Ir", "Ir", "Ir", "Ir", "Ir", "Ir", "Ir", "Ir", "Ir", "Ir", "Ir", "Ir", "Ir", "Ir", "Ir", "Ir", "Ir", "Ir", "Ir", "Ir", "Ir", "Ir", "Ir", "Ir", "Ir", "Ir", "Ir", "Ir", "Ir", "Ir", "Ir", "Ir", "Ir", "Ir", "Ir", "Ir", "Ir", "Ir", "Ir", "Ir", "Ir", "Ir", "Ir", "Ir", "Ir", "Ir", "Ir", "Ir", "Ir", "Ir", "Ir", "Ir", "Ir", "Ir", "Ir", "Ir", "Ir", "Ir", "Ir", "Ir", "Ir", "Ir", "Ir", "Ir", "Ir", "Ir", "Ir", "Ir", "Ir", "Ir", "Ir", "Ir", "Ir", "Ir", "Ir", "Ir"], "cell": [[7.6886, 0.0, 0.0], [0.0, 8.596116, 0.0], [1.890114, -0.787977, 19.69206]], "positions": [[5.745089, 3.503248, 15.555771], [5.747424, 0.955729, 16.19717], [3.823644, 2.66085, 17.117439], [3.823365, 0.11737, 18.029207], [5.74536, 1.806899, 18.804414], [9.588914, -0.77176, 19.70333], [1.931605, 1.735617, 0.910186], [3.853599, 3.425146, 1.685393], [3.85332, 0.881667, 2.597161], [1.929541, 2.586787, 3.51743], [1.931875, 0.039269, 4.158829], [3.830864, 1.742707, 14.346239], [5.760221, 3.463011, 13.145209], [1.914911, 0.926556, 12.472252], [3.837182, 2.613787, 11.614304], [3.838353, 0.076797, 10.681749], [1.916332, 1.771258, 9.8573], [3.838612, 3.46572, 9.032851], [3.839782, 0.92873, 8.100296], [5.762053, 2.61596, 7.242348], [1.916743, 0.079505, 6.569391], [3.8461, 1.79981, 5.368361], [7.667239, 7.801306, 15.555771], [7.669574, 5.253787, 16.19717], [5.745794, 6.958908, 17.117439], [5.745515, 4.415428, 18.029207], [7.66751, 6.104957, 18.804414], [3.822464, 3.526299, 19.70333], [3.853755, 6.033675, 0.910186], [5.775749, 7.723204, 1.685393], [5.77547, 5.179725, 2.597161], [3.851691, 6.884845, 3.51743], [3.854025, 4.337327, 4.158829], [5.753014, 6.040765, 14.346239], [7.682371, 7.761069, 13.145209], [3.837061, 5.224614, 12.472252], [5.759332, 6.911845, 11.614304], [5.760503, 4.374855, 10.681749], [3.838482, 6.069316, 9.8573], [5.760762, 7.763778, 9.032851], [5.761932, 5.226788, 8.100296], [7.684203, 6.914018, 7.242348], [3.838893, 4.377563, 6.569391], [5.76825, 6.097868, 5.368361], [1.900789, 3.503248, 15.555771], [1.903124, 0.955729, 16.19717], [7.667944, 2.66085, 17.117439], [7.667665, 0.11737, 18.029207], [1.90106, 1.806899, 18.804414], [5.744614, -0.77176, 19.70333], [5.775905, 1.735617, 0.910186], [7.697899, 3.425146, 1.685393], [7.69762, 0.881667, 2.597161], [5.773841, 2.586787, 3.51743], [5.776175, 0.039269, 4.158829], [7.675164, 1.742707, 14.346239], [1.915921, 3.463011, 13.145209], [5.759211, 0.926556, 12.472252], [7.681482, 2.613787, 11.614304], [7.682653, 0.076797, 10.681749], [5.760632, 1.771258, 9.8573], [7.682912, 3.46572, 9.032851], [7.684082, 0.92873, 8.100296], [1.917753, 2.61596, 7.242348], [5.761043, 0.079505, 6.569391], [7.6904, 1.79981, 5.368361], [3.822939, 7.801306, 15.555771], [3.825274, 5.253787, 16.19717], [1.901494, 6.958908, 17.117439], [1.901215, 4.415428, 18.029207], [3.82321, 6.104957, 18.804414], [7.666764, 3.526299, 19.70333], [7.698055, 6.033675, 0.910186], [1.931449, 7.723204, 1.685393], [1.93117, 5.179725, 2.597161], [7.695991, 6.884845, 3.51743], [7.698325, 4.337327, 4.158829], [1.908714, 6.040765, 14.346239], [3.838071, 7.761069, 13.145209], [7.681361, 5.224614, 12.472252], [1.915032, 6.911845, 11.614304], [1.916203, 4.374855, 10.681749], [7.682782, 6.069316, 9.8573], [1.916462, 7.763778, 9.032851], [1.917632, 5.226788, 8.100296], [3.839903, 6.914018, 7.242348], [7.683193, 4.377563, 6.569391], [1.92395, 6.097868, 5.368361]]}, "relaxed_by_dft_angstrom": {"symbols": ["Ir", "Ir", "Ir", "Ir", "Ir", "Ir", "Ir", "Ir", "Ir", "Ir", "Ir", "Ir", "Ir", "Ir", "Ir", "Ir", "Ir", "Ir", "Ir", "Ir", "Ir", "Ir", "Ir", "Ir", "Ir", "Ir", "Ir", "Ir", "Ir", "Ir", "Ir", "Ir", "Ir", "Ir", "Ir", "Ir", "Ir", "Ir", "Ir", "Ir", "Ir", "Ir", "Ir", "Ir", "Ir", "Ir", "Ir", "Ir", "Ir", "Ir", "Ir", "Ir", "Ir", "Ir", "Ir", "Ir", "Ir", "Ir", "Ir", "Ir", "Ir", "Ir", "Ir", "Ir", "Ir", "Ir", "Ir", "Ir", "Ir", "Ir", "Ir", "Ir", "Ir", "Ir", "Ir", "Ir", "Ir", "Ir", "Ir", "Ir", "Ir", "Ir", "Ir", "Ir", "Ir", "Ir", "Ir", "Ir"], "cell": [[7.6886, 0.0, 0.0], [0.0, 8.596116, 0.0], [1.890114, -0.787977, 19.69206]], "positions": [[5.74507, 3.507151, 15.552543], [5.747005, 0.956034, 16.211395], [3.823816, 2.675228, 17.130633], [3.823173, 0.119091, 18.03017], [5.745044, 1.812595, 18.803664], [9.588914, -0.771759, 19.70333], [1.93192, 1.729922, 0.910936], [3.853791, 3.423425, 1.68443], [3.853148, 0.867288, 2.583967], [1.929959, 2.586482, 3.503205], [1.931894, 0.035366, 4.162057], [3.831095, 1.735178, 14.336162], [5.760134, 3.450643, 13.148311], [1.9144, 0.919624, 12.457436], [3.837119, 2.622709, 11.604818], [3.838188, 0.066675, 10.683471], [1.916332, 1.771258, 9.8573], [3.838776, 3.475842, 9.031129], [3.839846, 0.919807, 8.109782], [5.762564, 2.622892, 7.257164], [1.91683, 0.091873, 6.566289], [3.84587, 1.807338, 5.378438], [7.66722, 7.805209, 15.552543], [7.669155, 5.254092, 16.211395], [5.745966, 6.973286, 17.130633], [5.745323, 4.417149, 18.03017], [7.667194, 6.110653, 18.803664], [3.822464, 3.526299, 19.70333], [3.85407, 6.02798, 0.910936], [5.775941, 7.721483, 1.68443], [5.775298, 5.165346, 2.583967], [3.852109, 6.88454, 3.503205], [3.854044, 4.333424, 4.162057], [5.753245, 6.033236, 14.336162], [7.682284, 7.748701, 13.148311], [3.83655, 5.217682, 12.457436], [5.759269, 6.920767, 11.604818], [5.760338, 4.364733, 10.683471], [3.838482, 6.069316, 9.8573], [5.760926, 7.7739, 9.031129], [5.761996, 5.217865, 8.109782], [7.684714, 6.92095, 7.257164], [3.83898, 4.389931, 6.566289], [5.76802, 6.105396, 5.378438], [1.90077, 3.507151, 15.552543], [1.902705, 0.956034, 16.211395], [7.668116, 2.675228, 17.130633], [7.667473, 0.119091, 18.03017], [1.900744, 1.812595, 18.803664], [5.744614, -0.771759, 19.70333], [5.77622, 1.729922, 0.910936], [7.698091, 3.423425, 1.68443], [7.697448, 0.867288, 2.583967], [5.774259, 2.586482, 3.503205], [5.776194, 0.035366, 4.162057], [7.675395, 1.735178, 14.336162], [1.915834, 3.450643, 13.148311], [5.7587, 0.919624, 12.457436], [7.681419, 2.622709, 11.604818], [7.682488, 0.066675, 10.683471], [5.760632, 1.771258, 9.8573], [7.683076, 3.475842, 9.031129], [7.684146, 0.919807, 8.109782], [1.918264, 2.622892, 7.257164], [5.76113, 0.091873, 6.566289], [7.69017, 1.807338, 5.378438], [3.82292, 7.805209, 15.552543], [3.824855, 5.254092, 16.211395], [1.901666, 6.973286, 17.130633], [1.901023, 4.417149, 18.03017], [3.822894, 6.110653, 18.803664], [7.666764, 3.526299, 19.70333], [7.69837, 6.02798, 0.910936], [1.931641, 7.721483, 1.68443], [1.930998, 5.165346, 2.583967], [7.696409, 6.88454, 3.503205], [7.698344, 4.333424, 4.162057], [1.908945, 6.033236, 14.336162], [3.837984, 7.748701, 13.148311], [7.68085, 5.217682, 12.457436], [1.914969, 6.920767, 11.604818], [1.916038, 4.364733, 10.683471], [7.682782, 6.069316, 9.8573], [1.916626, 7.7739, 9.031129], [1.917696, 5.217865, 8.109782], [3.840414, 6.92095, 7.257164], [7.68328, 4.389931, 6.566289], [1.92372, 6.105396, 5.378438]]}}, {"cell": "Σ5(210) tilt boundary with one O", "site": "interstitial, 5 neighbours at 2.02–2.56 Å and the next at 3.02", "energy_from_the_grain_eV": -1.461, "k_mesh": [4, 4, 2], "energy_eV": -1052039.1157246998, "stress_GPa": [[2.2727, -0.0545, 0.293], [-0.0545, 2.3317, -0.0737], [0.293, -0.0737, -2.2459]], "total_site_moment_bohr_magnetons": 0.0, "start_made_by": "relaxation in the learned potential PET-OMat", "start_angstrom": {"symbols": ["Ir", "Ir", "Ir", "Ir", "Ir", "Ir", "Ir", "Ir", "Ir", "Ir", "Ir", "Ir", "Ir", "Ir", "Ir", "Ir", "Ir", "Ir", "Ir", "Ir", "Ir", "Ir", "Ir", "Ir", "Ir", "Ir", "Ir", "Ir", "Ir", "Ir", "Ir", "Ir", "Ir", "Ir", "Ir", "Ir", "Ir", "Ir", "Ir", "Ir", "Ir", "Ir", "Ir", "Ir", "Ir", "Ir", "Ir", "Ir", "Ir", "Ir", "Ir", "Ir", "Ir", "Ir", "Ir", "Ir", "Ir", "Ir", "Ir", "Ir", "Ir", "Ir", "Ir", "Ir", "Ir", "Ir", "Ir", "Ir", "Ir", "Ir", "Ir", "Ir", "Ir", "Ir", "Ir", "Ir", "Ir", "Ir", "Ir", "Ir", "Ir", "Ir", "Ir", "Ir", "Ir", "Ir", "Ir", "Ir", "O"], "cell": [[7.6886, 0.0, 0.0], [0.0, 8.596116, 0.0], [1.890114, -0.787977, 19.69206]], "positions": [[5.760224, 3.568426, 15.551569], [5.75398, 1.005913, 16.211653], [3.836072, 2.728095, 17.126577], [3.839026, 0.17766, 18.026367], [5.763518, 1.874411, 18.793816], [9.611277, -0.71953, 19.696621], [1.956538, 1.795309, 0.89725], [3.870021, 3.491249, 1.670564], [3.872385, 0.921802, 2.578223], [1.964057, 2.6232, 3.496006], [1.936536, 0.09616, 4.165185], [3.812825, 1.745828, 14.326176], [5.722863, 3.4156, 13.157836], [1.876094, 0.889329, 12.47324], [3.800995, 2.595035, 11.629548], [3.798378, 0.0326, 10.697192], [1.886002, 1.74149, 9.879786], [3.802276, 3.444665, 9.056734], [3.806999, 0.87586, 8.116012], [5.716298, 2.621384, 7.319346], [1.848278, 0.055843, 6.578024], [3.845859, 1.854675, 5.355756], [7.682483, 7.864564, 15.553362], [7.678444, 5.304782, 16.210685], [5.758636, 7.023973, 17.128622], [5.761073, 4.476449, 18.026823], [7.682964, 6.170605, 18.79964], [3.839688, 3.5842, 19.690203], [3.882038, 6.092695, 0.91146], [5.791349, 7.787755, 1.685212], [5.795047, 5.223111, 2.59259], [3.830082, 6.955385, 3.456171], [3.859429, 4.398723, 4.156963], [5.73723, 6.048919, 14.325355], [7.637544, 7.710684, 13.15552], [3.801324, 5.186169, 12.50015], [5.717728, 6.891617, 11.612663], [5.72055, 4.329327, 10.706189], [3.798836, 6.032658, 9.887967], [5.716316, 7.751947, 9.025142], [5.72088, 5.199805, 8.105541], [7.63975, 6.891121, 7.26275], [3.792174, 4.344978, 6.574925], [5.953166, 5.722577, 5.347941], [1.91607, 3.570432, 15.555077], [1.913306, 1.005068, 16.207298], [7.682152, 2.724707, 17.122651], [7.679861, 0.176508, 18.026911], [1.916324, 1.869844, 18.793143], [5.758496, -0.71428, 19.694985], [5.791149, 1.795488, 0.892194], [7.722059, 3.488385, 1.667779], [7.737525, 0.928101, 2.535017], [5.785283, 2.679639, 3.453483], [5.858901, 0.195896, 4.104564], [7.657829, 1.745378, 14.331528], [1.872506, 3.408857, 13.160504], [5.71759, 0.892842, 12.481495], [7.643629, 2.589494, 11.622876], [7.635788, 0.036059, 10.704991], [5.710075, 1.73449, 9.881777], [7.649069, 3.445841, 9.056514], [7.645167, 0.887945, 8.162126], [1.891206, 2.578627, 7.271679], [5.808202, 0.170749, 6.535985], [7.701874, 1.803167, 5.35198], [3.837099, 7.863747, 15.552415], [3.834393, 5.304226, 16.213626], [1.913808, 7.025479, 17.130067], [1.914312, 4.477296, 18.030141], [3.839611, 6.167151, 18.800241], [7.682223, 3.581148, 19.686882], [7.706872, 6.090287, 0.906174], [1.951348, 7.782759, 1.677551], [1.949704, 5.20514, 2.560354], [7.696876, 6.935838, 3.507186], [7.76078, 4.353126, 4.130643], [1.889268, 6.047018, 14.328972], [3.797433, 7.712576, 13.155556], [7.642948, 5.191411, 12.472609], [1.876159, 6.88723, 11.627506], [1.876787, 4.328591, 10.714077], [7.626859, 6.037324, 9.868096], [1.860788, 7.748951, 9.070837], [1.862939, 5.144954, 8.165635], [3.654687, 6.851275, 7.380312], [7.681233, 4.306681, 6.589855], [1.854925, 6.097476, 5.353195], [4.639394, 7.265596, 5.661558]]}, "relaxed_by_dft_angstrom": {"symbols": ["Ir", "Ir", "Ir", "Ir", "Ir", "Ir", "Ir", "Ir", "Ir", "Ir", "Ir", "Ir", "Ir", "Ir", "Ir", "Ir", "Ir", "Ir", "Ir", "Ir", "Ir", "Ir", "Ir", "Ir", "Ir", "Ir", "Ir", "Ir", "Ir", "Ir", "Ir", "Ir", "Ir", "Ir", "Ir", "Ir", "Ir", "Ir", "Ir", "Ir", "Ir", "Ir", "Ir", "Ir", "Ir", "Ir", "Ir", "Ir", "Ir", "Ir", "Ir", "Ir", "Ir", "Ir", "Ir", "Ir", "Ir", "Ir", "Ir", "Ir", "Ir", "Ir", "Ir", "Ir", "Ir", "Ir", "Ir", "Ir", "Ir", "Ir", "Ir", "Ir", "Ir", "Ir", "Ir", "Ir", "Ir", "Ir", "Ir", "Ir", "Ir", "Ir", "Ir", "Ir", "Ir", "Ir", "Ir", "Ir", "O"], "cell": [[7.6886, 0.0, 0.0], [0.0, 8.596116, 0.0], [1.890114, -0.787977, 19.69206]], "positions": [[5.770193, 3.607688, 15.553323], [5.754888, 1.036248, 16.206738], [3.839372, 2.764723, 17.12865], [3.841223, 0.222895, 18.031169], [5.768034, 1.918123, 18.798142], [9.618434, -0.676403, 19.698519], [1.959749, 1.843769, 0.896278], [3.873706, 3.537687, 1.675777], [3.872166, 0.965342, 2.578244], [1.959605, 2.661969, 3.490165], [1.942625, 0.156552, 4.171489], [3.808892, 1.723699, 14.301828], [5.717105, 3.370789, 13.162787], [1.872865, 0.850988, 12.475977], [3.797529, 2.54989, 11.636044], [3.795994, -0.019982, 10.701529], [1.885078, 1.692, 9.879185], [3.803041, 3.391623, 9.059464], [3.805051, 0.824463, 8.122167], [5.71268, 2.570731, 7.303307], [1.838287, 0.006321, 6.569396], [3.859415, 1.850454, 5.313477], [7.689887, 7.901916, 15.55334], [7.682002, 5.335476, 16.20939], [5.763304, 7.059075, 17.133672], [5.764232, 4.520957, 18.035085], [7.686575, 6.213306, 18.807735], [3.845203, 3.630747, 19.693314], [3.885564, 6.145703, 0.932218], [5.796271, 7.834532, 1.691733], [5.794517, 5.267249, 2.600469], [3.836017, 7.004546, 3.515459], [3.8582, 4.427526, 4.15607], [5.734266, 6.03001, 14.303452], [7.63496, 7.664954, 13.157202], [3.802582, 5.14539, 12.497822], [5.715196, 6.846095, 11.619422], [5.718487, 4.280068, 10.706687], [3.792218, 5.985693, 9.878739], [5.710379, 7.694838, 9.023452], [5.717511, 5.155437, 8.110586], [7.644032, 6.860244, 7.279091], [3.786641, 4.276846, 6.576898], [5.948217, 5.700611, 5.368194], [1.921807, 3.611396, 15.554011], [1.915264, 1.036878, 16.202038], [7.686421, 2.760659, 17.126034], [7.683689, 0.218532, 18.031936], [1.919354, 1.914834, 18.797411], [5.760313, -0.672652, 19.695136], [5.79492, 1.845122, 0.893236], [7.726993, 3.532968, 1.672895], [7.737432, 0.971207, 2.537092], [5.788194, 2.723239, 3.458764], [5.860202, 0.257284, 4.090232], [7.652437, 1.726957, 14.307997], [1.868447, 3.361522, 13.164878], [5.716551, 0.856243, 12.479268], [7.640566, 2.544908, 11.62363], [7.633357, -0.013297, 10.705919], [5.705861, 1.68533, 9.874535], [7.648204, 3.391643, 9.052503], [7.637306, 0.838494, 8.163869], [1.888479, 2.536489, 7.27633], [5.805502, 0.11411, 6.516429], [7.688268, 1.811652, 5.331418], [3.844933, 7.900909, 15.553173], [3.835911, 5.334263, 16.212767], [1.916952, 7.060687, 17.135934], [1.918909, 4.519203, 18.03641], [3.844919, 6.21003, 18.809655], [7.684018, 3.627217, 19.690442], [7.711482, 6.137531, 0.912428], [1.959289, 7.830894, 1.693335], [1.948737, 5.248001, 2.57472], [7.698317, 6.976728, 3.499893], [7.762608, 4.393856, 4.127223], [1.883083, 6.029073, 14.29858], [3.795025, 7.665092, 13.159202], [7.638689, 5.152352, 12.471416], [1.876738, 6.838812, 11.633485], [1.876049, 4.276065, 10.718128], [7.622344, 5.986987, 9.869526], [1.86191, 7.700005, 9.069045], [1.860609, 5.097533, 8.170947], [3.639607, 6.806846, 7.352148], [7.678586, 4.270465, 6.595482], [1.85214, 6.07203, 5.333535], [4.629122, 7.226684, 5.64068]]}}, {"cell": "Σ5(210) tilt boundary with one O", "site": "interstitial, 3 neighbours at 1.93 Å and the next at 2.85", "energy_from_the_grain_eV": -1.137, "k_mesh": [4, 4, 2], "energy_eV": -1052038.755691867, "stress_GPa": [[2.2921, 0.5901, -0.2103], [0.5901, 2.9723, -0.3403], [-0.2103, -0.3403, -3.4006]], "total_site_moment_bohr_magnetons": 0.0, "start_made_by": "relaxation in the learned potential PET-OMat", "start_angstrom": {"symbols": ["Ir", "Ir", "Ir", "Ir", "Ir", "Ir", "Ir", "Ir", "Ir", "Ir", "Ir", "Ir", "Ir", "Ir", "Ir", "Ir", "Ir", "Ir", "Ir", "Ir", "Ir", "Ir", "Ir", "Ir", "Ir", "Ir", "Ir", "Ir", "Ir", "Ir", "Ir", "Ir", "Ir", "Ir", "Ir", "Ir", "Ir", "Ir", "Ir", "Ir", "Ir", "Ir", "Ir", "Ir", "Ir", "Ir", "Ir", "Ir", "Ir", "Ir", "Ir", "Ir", "Ir", "Ir", "Ir", "Ir", "Ir", "Ir", "Ir", "Ir", "Ir", "Ir", "Ir", "Ir", "Ir", "Ir", "Ir", "Ir", "Ir", "Ir", "Ir", "Ir", "Ir", "Ir", "Ir", "Ir", "Ir", "Ir", "Ir", "Ir", "Ir", "Ir", "Ir", "Ir", "Ir", "Ir", "Ir", "Ir", "O"], "cell": [[7.6886, 0.0, 0.0], [0.0, 8.596116, 0.0], [1.890114, -0.787977, 19.69206]], "positions": [[5.743072, 3.468653, 15.548767], [5.743949, 0.926051, 16.20238], [3.818785, 2.64416, 17.115735], [3.82091, 0.088034, 18.009752], [5.741732, 1.777028, 18.784972], [9.586599, -0.812824, 19.670349], [1.924168, 1.696492, 0.888291], [3.842915, 3.392692, 1.657601], [3.852676, 0.850645, 2.539014], [1.900798, 2.544958, 3.486448], [2.003777, -0.072511, 4.075606], [3.825292, 1.736479, 14.350672], [5.756965, 3.483122, 13.153034], [1.911927, 0.94531, 12.474836], [3.834912, 2.649526, 11.617235], [3.838117, 0.102795, 10.700289], [1.909329, 1.801154, 9.874835], [3.824202, 3.513667, 9.054344], [3.836026, 0.963909, 8.152193], [5.715894, 2.677339, 7.318313], [1.994532, 0.033071, 6.6429], [3.817546, 1.797746, 5.3817], [7.665506, 7.767614, 15.547762], [7.66524, 5.22423, 16.203383], [5.742467, 6.940309, 17.114815], [5.740673, 4.382233, 18.011932], [7.66074, 6.075273, 18.786166], [3.816478, 3.494338, 19.684532], [3.848047, 5.990314, 0.884879], [5.772952, 7.688614, 1.659071], [5.768391, 5.128081, 2.542798], [3.883137, 6.835261, 3.481081], [3.843939, 4.289122, 4.155772], [5.748821, 6.03462, 14.346406], [7.677655, 7.780844, 13.15305], [3.832807, 5.240825, 12.472665], [5.754067, 6.948251, 11.615331], [5.753598, 4.396202, 10.693763], [3.835741, 6.096672, 9.88103], [5.759711, 7.8114, 9.046693], [5.758773, 5.25241, 8.134321], [7.664457, 6.949369, 7.339266], [3.836154, 4.421196, 6.572302], [5.768882, 6.158201, 5.41268], [1.895974, 3.470346, 15.54782], [1.899815, 0.927522, 16.202278], [7.665735, 2.642505, 17.117985], [7.664586, 0.085015, 18.009364], [1.899604, 1.779327, 18.786488], [5.741765, -0.801407, 19.681329], [5.780183, 1.701237, 0.876147], [7.699482, 3.387547, 1.667509], [7.68276, 0.833545, 2.512969], [5.745, 2.570977, 3.454174], [5.731723, 0.013939, 4.147605], [7.672445, 1.736301, 14.349278], [1.910521, 3.483332, 13.152285], [5.756276, 0.943604, 12.47958], [7.679946, 2.650359, 11.614945], [7.679456, 0.096255, 10.70316], [5.764847, 1.806447, 9.892159], [7.684611, 3.508472, 9.041301], [7.674342, 0.96622, 8.148116], [1.907943, 2.64334, 7.269806], [5.724395, 0.154443, 6.576423], [7.479816, 2.102116, 5.44072], [3.817572, 7.767261, 15.549414], [3.822868, 5.221585, 16.192623], [1.898112, 6.939898, 17.118735], [1.895564, 4.381835, 18.01229], [3.821349, 6.072949, 18.780131], [7.658909, 3.492121, 19.685835], [7.695918, 5.988949, 0.87848], [1.933403, 7.681915, 1.637011], [1.92864, 5.137775, 2.570813], [7.663353, 6.851872, 3.434365], [7.681133, 4.340142, 4.13864], [1.903225, 6.031523, 14.35563], [3.834954, 7.780752, 13.154698], [7.674392, 5.240855, 12.47648], [1.912975, 6.943843, 11.623154], [1.906774, 4.398729, 10.698164], [7.678423, 6.096965, 9.891483], [1.917948, 7.796831, 9.076932], [1.915038, 5.247169, 8.122666], [3.861601, 6.935637, 7.278479], [7.676984, 4.461985, 6.576815], [1.941169, 6.06712, 5.374033], [8.26046, 8.889693, 5.342613]]}, "relaxed_by_dft_angstrom": {"symbols": ["Ir", "Ir", "Ir", "Ir", "Ir", "Ir", "Ir", "Ir", "Ir", "Ir", "Ir", "Ir", "Ir", "Ir", "Ir", "Ir", "Ir", "Ir", "Ir", "Ir", "Ir", "Ir", "Ir", "Ir", "Ir", "Ir", "Ir", "Ir", "Ir", "Ir", "Ir", "Ir", "Ir", "Ir", "Ir", "Ir", "Ir", "Ir", "Ir", "Ir", "Ir", "Ir", "Ir", "Ir", "Ir", "Ir", "Ir", "Ir", "Ir", "Ir", "Ir", "Ir", "Ir", "Ir", "Ir", "Ir", "Ir", "Ir", "Ir", "Ir", "Ir", "Ir", "Ir", "Ir", "Ir", "Ir", "Ir", "Ir", "Ir", "Ir", "Ir", "Ir", "Ir", "Ir", "Ir", "Ir", "Ir", "Ir", "Ir", "Ir", "Ir", "Ir", "Ir", "Ir", "Ir", "Ir", "Ir", "Ir", "O"], "cell": [[7.6886, 0.0, 0.0], [0.0, 8.596116, 0.0], [1.890114, -0.787977, 19.69206]], "positions": [[5.742794, 3.470947, 15.550074], [5.742356, 0.928787, 16.201696], [3.816887, 2.648284, 17.115088], [3.8186, 0.090627, 18.010266], [5.737874, 1.780102, 18.786113], [9.585429, -0.80234, 19.673898], [1.91861, 1.70339, 0.887128], [3.844464, 3.398613, 1.658184], [3.850359, 0.85628, 2.543123], [1.908987, 2.563745, 3.472249], [1.998567, -0.051504, 4.069424], [3.823582, 1.736731, 14.354512], [5.76243, 3.478859, 13.153097], [1.913841, 0.941287, 12.477478], [3.835845, 2.645427, 11.616371], [3.842502, 0.097578, 10.698461], [1.911174, 1.792562, 9.874469], [3.830823, 3.503209, 9.051738], [3.842862, 0.958182, 8.141391], [5.726528, 2.660765, 7.312478], [1.989461, 0.028968, 6.654744], [3.814287, 1.800789, 5.38376], [7.664854, 7.768182, 15.55077], [7.662622, 5.226832, 16.204899], [5.740756, 6.945827, 17.118872], [5.738424, 4.386698, 18.012851], [7.659413, 6.079551, 18.788969], [3.814096, 3.500267, 19.685189], [3.845773, 5.995859, 0.883812], [5.770524, 7.697507, 1.664228], [5.763913, 5.138138, 2.550357], [3.879699, 6.841128, 3.484489], [3.839794, 4.301066, 4.156678], [5.748609, 6.031351, 14.34489], [7.679487, 7.774772, 13.153686], [3.833588, 5.235187, 12.473041], [5.756271, 6.943755, 11.613655], [5.755869, 4.389886, 10.691847], [3.838507, 6.088861, 9.882507], [5.760891, 7.800019, 9.042766], [5.759465, 5.238575, 8.128719], [7.664917, 6.939478, 7.320744], [3.840189, 4.40343, 6.567497], [5.781162, 6.144399, 5.399937], [1.892962, 3.467626, 15.550851], [1.897224, 0.92878, 16.203597], [7.663126, 2.646938, 17.121101], [7.663038, 0.088691, 18.011159], [1.899276, 1.783918, 18.787157], [5.741952, -0.796769, 19.68292], [5.77765, 1.711358, 0.872731], [7.69633, 3.393945, 1.670446], [7.680321, 0.849029, 2.52462], [5.739469, 2.58163, 3.458849], [5.721487, 0.019922, 4.149833], [7.67521, 1.73487, 14.353753], [1.912267, 3.484413, 13.154007], [5.761071, 0.938051, 12.479578], [7.684153, 2.646253, 11.613628], [7.681975, 0.090964, 10.703784], [5.76438, 1.800963, 9.896306], [7.687406, 3.498877, 9.042283], [7.67142, 0.957173, 8.152063], [1.909782, 2.634843, 7.283876], [5.722839, 0.130111, 6.575895], [7.454759, 2.07747, 5.414109], [3.81697, 7.767884, 15.551225], [3.823555, 5.224643, 16.193097], [1.896814, 6.943278, 17.120355], [1.89447, 4.386023, 18.013022], [3.818308, 6.076539, 18.781528], [7.657213, 3.498517, 19.687394], [7.692751, 5.998191, 0.881078], [1.934311, 7.688802, 1.641706], [1.920031, 5.148921, 2.572332], [7.664517, 6.865422, 3.443308], [7.675591, 4.356361, 4.137254], [1.905294, 6.03307, 14.356035], [3.836393, 7.776848, 13.154639], [7.67807, 5.234982, 12.472891], [1.914649, 6.937503, 11.623283], [1.909972, 4.392772, 10.693449], [7.681766, 6.091171, 9.884612], [1.924098, 7.786149, 9.076028], [1.914888, 5.241138, 8.115134], [3.863799, 6.919759, 7.278641], [7.682017, 4.44737, 6.579741], [1.936853, 6.064583, 5.368702], [8.286836, 8.930683, 5.345746]]}}, {"cell": "Σ5(210) tilt boundary with one O", "site": "in place of one Ir, 1.2 Å from site 1, 3 neighbours at 1.95–2.17 Å and the next at 2.62", "energy_from_the_grain_eV": -1.102, "k_mesh": [4, 4, 2], "energy_eV": -1040090.0002644386, "stress_GPa": [[4.5346, 0.4934, -0.4475], [0.4934, 4.8829, 0.6046], [-0.4475, 0.6046, 1.7073]], "total_site_moment_bohr_magnetons": 0.0, "start_made_by": "relaxation in the learned potential PET-OMat", "start_angstrom": {"symbols": ["Ir", "Ir", "Ir", "Ir", "Ir", "Ir", "Ir", "Ir", "Ir", "Ir", "Ir", "Ir", "Ir", "Ir", "Ir", "Ir", "Ir", "Ir", "Ir", "Ir", "Ir", "Ir", "O", "Ir", "Ir", "Ir", "Ir", "Ir", "Ir", "Ir", "Ir", "Ir", "Ir", "Ir", "Ir", "Ir", "Ir", "Ir", "Ir", "Ir", "Ir", "Ir", "Ir", "Ir", "Ir", "Ir", "Ir", "Ir", "Ir", "Ir", "Ir", "Ir", "Ir", "Ir", "Ir", "Ir", "Ir", "Ir", "Ir", "Ir", "Ir", "Ir", "Ir", "Ir", "Ir", "Ir", "Ir", "Ir", "Ir", "Ir", "Ir", "Ir", "Ir", "Ir", "Ir", "Ir", "Ir", "Ir", "Ir", "Ir", "Ir", "Ir", "Ir", "Ir", "Ir", "Ir", "Ir", "Ir"], "cell": [[7.6886, 0.0, 0.0], [0.0, 8.596116, 0.0], [1.890114, -0.787977, 19.69206]], "positions": [[5.739709, 3.414847, 15.562878], [5.746121, 0.875447, 16.225666], [3.808378, 2.561941, 17.10809], [3.841211, 0.025814, 18.03044], [5.755824, 1.71814, 18.795699], [9.591477, -0.851447, 19.69728], [1.939014, 1.645558, 0.905456], [3.865265, 3.343404, 1.6776], [3.858389, 0.797028, 2.582443], [1.931421, 2.528508, 3.510848], [1.93988, -0.035448, 4.174794], [3.820931, 1.740939, 14.368073], [5.720931, 3.576109, 13.1659], [1.896658, 1.025566, 12.462431], [3.803636, 2.728775, 11.615753], [3.802317, 0.171548, 10.692423], [1.878717, 1.86975, 9.880481], [3.808128, 3.577686, 9.045528], [3.808859, 1.007632, 8.115329], [5.733335, 2.700374, 7.274511], [1.875314, 0.183386, 6.583416], [3.823314, 1.821342, 5.415347], [8.663173, 7.776415, 14.927628], [7.672371, 5.15671, 16.255862], [5.837241, 6.900646, 17.049994], [5.749262, 4.320728, 18.016086], [7.671415, 6.031675, 18.768643], [3.829696, 3.432314, 19.707812], [3.850918, 5.949232, 0.890271], [5.78077, 7.638942, 1.673108], [5.783894, 5.097967, 2.574791], [3.853607, 6.823242, 3.501351], [3.863823, 4.257838, 4.170868], [5.752243, 6.039857, 14.378177], [7.556784, 7.961548, 13.347158], [3.802713, 5.316663, 12.470807], [5.75326, 7.028449, 11.670683], [5.72389, 4.475816, 10.703204], [3.791051, 6.176036, 9.892192], [5.72921, 7.874031, 9.059966], [5.723442, 5.310047, 8.129708], [7.651538, 6.999379, 7.284179], [3.80587, 4.48655, 6.576277], [5.742794, 6.127702, 5.425874], [1.911825, 3.414979, 15.555483], [1.883219, 0.817441, 16.139453], [7.675212, 2.564928, 17.104818], [7.673558, 0.014771, 17.957294], [1.905862, 1.707717, 18.779299], [5.758309, -0.851702, 19.686948], [5.78612, 1.64243, 0.882024], [7.702797, 3.341727, 1.677372], [7.702382, 0.796036, 2.582431], [5.777793, 2.520499, 3.479923], [5.78275, -0.042011, 4.171202], [7.640204, 1.882446, 14.334041], [1.885284, 3.586718, 13.163875], [5.704091, 1.023338, 12.48691], [7.650329, 2.728266, 11.619363], [7.64317, 0.147135, 10.770899], [5.7251, 1.871696, 9.884185], [7.648258, 3.576361, 9.043021], [7.648798, 0.996396, 8.156648], [1.884484, 2.700615, 7.278987], [5.736354, 0.183178, 6.579508], [7.665514, 1.830598, 5.429173], [3.880611, 7.689151, 15.57991], [3.860322, 5.167308, 16.225376], [1.923454, 6.872027, 17.167862], [1.920773, 4.312822, 18.015097], [3.845092, 6.021278, 18.80529], [7.67879, 3.438883, 19.699578], [7.719967, 5.949605, 0.891618], [1.941001, 7.648024, 1.687364], [1.937092, 5.091307, 2.580744], [7.699779, 6.824848, 3.504542], [7.704973, 4.257539, 4.168618], [1.954619, 6.016959, 14.464315], [3.798406, 7.872368, 13.172864], [7.650359, 5.33184, 12.508646], [1.857781, 7.033521, 11.661197], [1.87611, 4.476119, 10.70094], [7.646584, 6.173904, 9.904135], [1.875335, 7.878301, 9.05818], [1.88452, 5.308195, 8.125822], [3.806966, 7.005237, 7.281301], [7.649443, 4.486608, 6.576284], [1.899728, 6.127779, 5.428258]]}, "relaxed_by_dft_angstrom": {"symbols": ["Ir", "Ir", "Ir", "Ir", "Ir", "Ir", "Ir", "Ir", "Ir", "Ir", "Ir", "Ir", "Ir", "Ir", "Ir", "Ir", "Ir", "Ir", "Ir", "Ir", "Ir", "Ir", "O", "Ir", "Ir", "Ir", "Ir", "Ir", "Ir", "Ir", "Ir", "Ir", "Ir", "Ir", "Ir", "Ir", "Ir", "Ir", "Ir", "Ir", "Ir", "Ir", "Ir", "Ir", "Ir", "Ir", "Ir", "Ir", "Ir", "Ir", "Ir", "Ir", "Ir", "Ir", "Ir", "Ir", "Ir", "Ir", "Ir", "Ir", "Ir", "Ir", "Ir", "Ir", "Ir", "Ir", "Ir", "Ir", "Ir", "Ir", "Ir", "Ir", "Ir", "Ir", "Ir", "Ir", "Ir", "Ir", "Ir", "Ir", "Ir", "Ir", "Ir", "Ir", "Ir", "Ir", "Ir", "Ir"], "cell": [[7.6886, 0.0, 0.0], [0.0, 8.596116, 0.0], [1.890114, -0.787977, 19.69206]], "positions": [[5.740423, 3.388899, 15.566767], [5.739227, 0.853971, 16.220898], [3.813897, 2.534683, 17.103219], [3.848296, -0.010914, 18.024111], [5.760128, 1.679356, 18.793544], [9.593382, -0.884249, 19.695488], [1.94245, 1.607995, 0.897596], [3.866477, 3.310344, 1.673794], [3.860846, 0.770753, 2.583039], [1.936629, 2.500194, 3.514285], [1.945265, -0.067285, 4.177146], [3.820568, 1.738933, 14.394581], [5.723509, 3.60895, 13.166779], [1.902264, 1.057289, 12.466706], [3.800116, 2.772259, 11.606721], [3.798062, 0.212624, 10.693725], [1.876328, 1.91088, 9.881839], [3.80754, 3.616051, 9.040885], [3.806825, 1.043842, 8.108137], [5.731466, 2.731704, 7.275807], [1.873706, 0.218126, 6.583957], [3.81628, 1.833189, 5.442495], [8.678337, 7.774942, 14.905239], [7.673113, 5.134316, 16.250363], [5.834122, 6.864807, 17.052006], [5.75312, 4.280955, 18.011546], [7.671217, 5.992217, 18.767261], [3.830313, 3.395418, 19.709186], [3.853366, 5.913153, 0.885888], [5.782178, 7.606358, 1.671631], [5.788743, 5.069776, 2.571818], [3.86146, 6.795508, 3.506061], [3.867653, 4.223611, 4.173428], [5.759581, 6.045609, 14.388022], [7.567459, 8.000146, 13.322548], [3.797789, 5.347228, 12.482678], [5.744782, 7.058218, 11.668592], [5.72331, 4.520826, 10.703278], [3.791937, 6.213506, 9.890153], [5.726383, 7.914687, 9.06034], [5.720279, 5.348461, 8.122346], [7.648043, 7.030105, 7.284611], [3.802404, 4.522519, 6.573516], [5.738226, 6.149512, 5.45648], [1.912728, 3.366995, 15.559641], [1.853641, 0.755185, 16.116828], [7.674295, 2.530566, 17.105208], [7.674759, -0.023112, 17.969885], [1.90607, 1.667359, 18.769671], [5.759158, -0.886608, 19.685906], [5.790025, 1.609204, 0.887137], [7.707608, 3.309236, 1.675117], [7.70792, 0.77084, 2.583059], [5.781593, 2.497909, 3.484199], [5.787857, -0.068764, 4.17358], [7.631656, 1.904688, 14.329438], [1.877313, 3.628537, 13.169141], [5.698, 1.05834, 12.490736], [7.651091, 2.76051, 11.613821], [7.640393, 0.193418, 10.763199], [5.723402, 1.911244, 9.886312], [7.647526, 3.614511, 9.042239], [7.645784, 1.037116, 8.144508], [1.881415, 2.732223, 7.275721], [5.732705, 0.215371, 6.578631], [7.661375, 1.843244, 5.445276], [3.883416, 7.651476, 15.582259], [3.856874, 5.139915, 16.223737], [1.926287, 6.83446, 17.162825], [1.918199, 4.275786, 18.007207], [3.848554, 5.981611, 18.802921], [7.680967, 3.402161, 19.698342], [7.723136, 5.914936, 0.885947], [1.943831, 7.611516, 1.683339], [1.940972, 5.068607, 2.585304], [7.699347, 6.799517, 3.506532], [7.713352, 4.228323, 4.170645], [1.959167, 6.033636, 14.494359], [3.79766, 7.914686, 13.176628], [7.646895, 5.365759, 12.502621], [1.859358, 7.071525, 11.651537], [1.876943, 4.519454, 10.701234], [7.644513, 6.214487, 9.905228], [1.872, 7.915352, 9.053856], [1.88202, 5.344835, 8.119194], [3.802626, 7.035186, 7.281178], [7.644999, 4.520567, 6.573018], [1.895984, 6.144591, 5.450147]]}}, {"cell": "clean Σ9(221) tilt boundary", "k_mesh": [4, 4, 2], "energy_eV": -1147066.0286513057, "stress_GPa": [[1.8334, -0.0, -0.0], [-0.0, 0.2645, -0.0], [-0.0, -0.0, -0.5815]], "total_site_moment_bohr_magnetons": 0.0, "start_made_by": "relaxation in the learned potential PET-OMat", "start_angstrom": {"symbols": ["Ir", "Ir", "Ir", "Ir", "Ir", "Ir", "Ir", "Ir", "Ir", "Ir", "Ir", "Ir", "Ir", "Ir", "Ir", "Ir", "Ir", "Ir", "Ir", "Ir", "Ir", "Ir", "Ir", "Ir", "Ir", "Ir", "Ir", "Ir", "Ir", "Ir", "Ir", "Ir", "Ir", "Ir", "Ir", "Ir", "Ir", "Ir", "Ir", "Ir", "Ir", "Ir", "Ir", "Ir", "Ir", "Ir", "Ir", "Ir", "Ir", "Ir", "Ir", "Ir", "Ir", "Ir", "Ir", "Ir", "Ir", "Ir", "Ir", "Ir", "Ir", "Ir", "Ir", "Ir", "Ir", "Ir", "Ir", "Ir", "Ir", "Ir", "Ir", "Ir", "Ir", "Ir", "Ir", "Ir", "Ir", "Ir", "Ir", "Ir", "Ir", "Ir", "Ir", "Ir", "Ir", "Ir", "Ir", "Ir", "Ir", "Ir", "Ir", "Ir", "Ir", "Ir", "Ir", "Ir"], "cell": [[8.154992, 0.0, -0.0], [-0.0, 8.154992, -0.0], [0.0, 0.0, 21.099792]], "positions": [[0.678684, 7.547526, 16.382604], [2.037849, 1.568102, 17.001145], [0.678684, 3.905621, 17.550378], [2.037849, 6.122814, 18.220064], [0.678684, 0.233562, 18.90288], [2.037849, 2.520916, 19.515899], [0.678684, 4.768518, 20.141892], [2.037849, 7.015633, 20.797578], [0.678684, 1.164961, 0.329285], [2.037849, 3.412075, 0.98497], [0.678684, 5.659678, 1.610963], [2.037849, 7.947032, 2.223982], [0.678684, 2.05778, 2.906798], [2.037849, 4.274973, 3.576485], [0.678684, 6.612492, 4.125717], [2.037849, 0.633068, 4.744258], [2.037849, 3.47003, 15.294155], [0.678684, 5.645598, 14.675613], [2.037849, 7.983117, 14.126381], [0.678684, 2.045318, 13.456694], [2.037849, 4.311058, 12.773879], [0.678684, 6.598411, 12.160859], [2.037849, 0.691023, 11.534866], [0.678684, 2.938137, 10.879181], [2.037849, 5.242457, 10.247682], [0.678684, 7.489571, 9.591996], [2.037849, 1.582182, 8.966003], [0.678684, 3.869536, 8.352984], [2.037849, 6.135276, 7.670168], [0.678684, 0.197477, 7.000481], [2.037849, 2.534996, 6.451249], [0.678684, 4.710563, 5.832708], [3.397014, 7.547526, 16.382604], [4.75618, 1.568102, 17.001145], [3.397014, 3.905621, 17.550378], [4.75618, 6.122814, 18.220064], [3.397014, 0.233562, 18.90288], [4.75618, 2.520916, 19.515899], [3.397014, 4.768518, 20.141892], [4.75618, 7.015633, 20.797578], [3.397014, 1.164961, 0.329285], [4.75618, 3.412075, 0.98497], [3.397014, 5.659678, 1.610963], [4.75618, 7.947032, 2.223982], [3.397014, 2.05778, 2.906798], [4.75618, 4.274973, 3.576485], [3.397014, 6.612492, 4.125717], [4.75618, 0.633068, 4.744258], [4.75618, 3.47003, 15.294155], [3.397014, 5.645598, 14.675613], [4.75618, 7.983117, 14.126381], [3.397014, 2.045318, 13.456694], [4.75618, 4.311058, 12.773879], [3.397014, 6.598411, 12.160859], [4.75618, 0.691023, 11.534866], [3.397014, 2.938137, 10.879181], [4.75618, 5.242457, 10.247682], [3.397014, 7.489571, 9.591996], [4.75618, 1.582182, 8.966003], [3.397014, 3.869536, 8.352984], [4.75618, 6.135276, 7.670168], [3.397014, 0.197477, 7.000481], [4.75618, 2.534996, 6.451249], [3.397014, 4.710563, 5.832708], [6.115345, 7.547526, 16.382604], [7.47451, 1.568102, 17.001145], [6.115345, 3.905621, 17.550378], [7.47451, 6.122814, 18.220064], [6.115345, 0.233562, 18.90288], [7.47451, 2.520916, 19.515899], [6.115345, 4.768518, 20.141892], [7.47451, 7.015633, 20.797578], [6.115345, 1.164961, 0.329285], [7.47451, 3.412075, 0.98497], [6.115345, 5.659678, 1.610963], [7.47451, 7.947032, 2.223982], [6.115345, 2.05778, 2.906798], [7.47451, 4.274973, 3.576485], [6.115345, 6.612492, 4.125717], [7.47451, 0.633068, 4.744258], [7.47451, 3.47003, 15.294155], [6.115345, 5.645598, 14.675613], [7.47451, 7.983117, 14.126381], [6.115345, 2.045318, 13.456694], [7.47451, 4.311058, 12.773879], [6.115345, 6.598411, 12.160859], [7.47451, 0.691023, 11.534866], [6.115345, 2.938137, 10.879181], [7.47451, 5.242457, 10.247682], [6.115345, 7.489571, 9.591996], [7.47451, 1.582182, 8.966003], [6.115345, 3.869536, 8.352984], [7.47451, 6.135276, 7.670168], [6.115345, 0.197477, 7.000481], [7.47451, 2.534996, 6.451249], [6.115345, 4.710563, 5.832708]]}, "relaxed_by_dft_angstrom": {"symbols": ["Ir", "Ir", "Ir", "Ir", "Ir", "Ir", "Ir", "Ir", "Ir", "Ir", "Ir", "Ir", "Ir", "Ir", "Ir", "Ir", "Ir", "Ir", "Ir", "Ir", "Ir", "Ir", "Ir", "Ir", "Ir", "Ir", "Ir", "Ir", "Ir", "Ir", "Ir", "Ir", "Ir", "Ir", "Ir", "Ir", "Ir", "Ir", "Ir", "Ir", "Ir", "Ir", "Ir", "Ir", "Ir", "Ir", "Ir", "Ir", "Ir", "Ir", "Ir", "Ir", "Ir", "Ir", "Ir", "Ir", "Ir", "Ir", "Ir", "Ir", "Ir", "Ir", "Ir", "Ir", "Ir", "Ir", "Ir", "Ir", "Ir", "Ir", "Ir", "Ir", "Ir", "Ir", "Ir", "Ir", "Ir", "Ir", "Ir", "Ir", "Ir", "Ir", "Ir", "Ir", "Ir", "Ir", "Ir", "Ir", "Ir", "Ir", "Ir", "Ir", "Ir", "Ir", "Ir", "Ir"], "cell": [[8.154992, 0.0, 0.0], [0.0, 8.154992, 0.0], [0.0, 0.0, 21.099792]], "positions": [[0.678684, 7.545888, 16.38492], [2.037849, 1.570684, 17.001406], [0.678684, 3.912919, 17.555837], [2.037849, 6.133328, 18.237597], [0.678684, 0.245421, 18.905398], [2.037849, 2.519576, 19.513213], [0.678684, 4.77002, 20.144828], [2.037849, 7.016906, 20.796733], [0.678684, 1.163688, 0.330129], [2.037849, 3.410573, 0.982035], [0.678684, 5.661018, 1.613649], [2.037849, 7.935173, 2.221464], [0.678684, 2.047265, 2.889265], [2.037849, 4.267675, 3.571025], [0.678684, 6.609909, 4.125457], [2.037849, 0.634706, 4.741943], [2.037849, 3.468392, 15.291839], [0.678684, 5.64818, 14.675353], [2.037849, 7.990415, 14.120921], [0.678684, 2.055832, 13.439161], [2.037849, 4.322917, 12.77136], [0.678684, 6.597072, 12.163545], [2.037849, 0.692524, 11.531931], [0.678684, 2.93941, 10.880025], [2.037849, 5.241184, 10.246837], [0.678684, 7.488069, 9.594932], [2.037849, 1.583522, 8.963317], [0.678684, 3.857677, 8.355502], [2.037849, 6.124761, 7.687701], [0.678684, 0.190179, 7.005941], [2.037849, 2.532413, 6.45151], [0.678684, 4.712202, 5.835024], [3.397014, 7.545888, 16.38492], [4.75618, 1.570684, 17.001406], [3.397014, 3.912919, 17.555837], [4.75618, 6.133328, 18.237597], [3.397014, 0.245421, 18.905398], [4.75618, 2.519576, 19.513213], [3.397014, 4.77002, 20.144828], [4.75618, 7.016906, 20.796733], [3.397014, 1.163688, 0.330129], [4.75618, 3.410573, 0.982035], [3.397014, 5.661018, 1.613649], [4.75618, 7.935173, 2.221464], [3.397014, 2.047265, 2.889265], [4.75618, 4.267675, 3.571025], [3.397014, 6.609909, 4.125457], [4.75618, 0.634706, 4.741943], [4.75618, 3.468392, 15.291839], [3.397014, 5.64818, 14.675353], [4.75618, 7.990415, 14.120921], [3.397014, 2.055832, 13.439161], [4.75618, 4.322917, 12.77136], [3.397014, 6.597072, 12.163545], [4.75618, 0.692524, 11.531931], [3.397014, 2.93941, 10.880025], [4.75618, 5.241184, 10.246837], [3.397014, 7.488069, 9.594932], [4.75618, 1.583522, 8.963317], [3.397014, 3.857677, 8.355502], [4.75618, 6.124761, 7.687701], [3.397014, 0.190179, 7.005941], [4.75618, 2.532413, 6.45151], [3.397014, 4.712202, 5.835024], [6.115345, 7.545888, 16.38492], [7.47451, 1.570684, 17.001406], [6.115345, 3.912919, 17.555837], [7.47451, 6.133328, 18.237597], [6.115345, 0.245421, 18.905398], [7.47451, 2.519576, 19.513213], [6.115345, 4.77002, 20.144828], [7.47451, 7.016906, 20.796733], [6.115345, 1.163688, 0.330129], [7.47451, 3.410573, 0.982035], [6.115345, 5.661018, 1.613649], [7.47451, 7.935173, 2.221464], [6.115345, 2.047265, 2.889265], [7.47451, 4.267675, 3.571025], [6.115345, 6.609909, 4.125457], [7.47451, 0.634706, 4.741943], [7.47451, 3.468392, 15.291839], [6.115345, 5.64818, 14.675353], [7.47451, 7.990415, 14.120921], [6.115345, 2.055832, 13.439161], [7.47451, 4.322917, 12.77136], [6.115345, 6.597072, 12.163545], [7.47451, 0.692524, 11.531931], [6.115345, 2.93941, 10.880025], [7.47451, 5.241184, 10.246837], [6.115345, 7.488069, 9.594932], [7.47451, 1.583522, 8.963317], [6.115345, 3.857677, 8.355502], [7.47451, 6.124761, 7.687701], [6.115345, 0.190179, 7.005941], [7.47451, 2.532413, 6.45151], [6.115345, 4.712202, 5.835024]]}}, {"cell": "Σ9(221) tilt boundary with one O", "site": "in place of one Ir, 1.0 Å from site 2, with like sites only 2.72 Å apart, 3 neighbours at 2.03–2.12 Å and the next at 2.76", "energy_from_the_grain_eV": -0.792, "k_mesh": [4, 4, 2], "energy_eV": -1135682.2542964316, "stress_GPa": [[2.5542, 0.4146, 0.1622], [0.4146, 1.08, 1.0943], [0.1622, 1.0943, 0.7904]], "total_site_moment_bohr_magnetons": 0.0, "start_made_by": "relaxation in the learned potential PET-OMat", "start_angstrom": {"symbols": ["Ir", "Ir", "Ir", "Ir", "Ir", "Ir", "Ir", "Ir", "Ir", "Ir", "Ir", "Ir", "Ir", "Ir", "Ir", "Ir", "Ir", "Ir", "Ir", "Ir", "Ir", "Ir", "Ir", "Ir", "Ir", "Ir", "Ir", "Ir", "Ir", "Ir", "Ir", "Ir", "Ir", "Ir", "Ir", "Ir", "Ir", "Ir", "Ir", "Ir", "Ir", "Ir", "Ir", "Ir", "Ir", "Ir", "Ir", "Ir", "Ir", "Ir", "Ir", "Ir", "Ir", "Ir", "Ir", "Ir", "Ir", "Ir", "Ir", "Ir", "Ir", "Ir", "Ir", "Ir", "Ir", "Ir", "Ir", "Ir", "Ir", "Ir", "Ir", "Ir", "Ir", "Ir", "Ir", "Ir", "Ir", "Ir", "Ir", "Ir", "Ir", "O", "Ir", "Ir", "Ir", "Ir", "Ir", "Ir", "Ir", "Ir", "Ir", "Ir", "Ir", "Ir", "Ir", "Ir"], "cell": [[8.154992, 0.0, 0.0], [0.0, 8.154992, 0.0], [0.0, 0.0, 21.099792]], "positions": [[0.681274, 7.462448, 16.389178], [2.016473, 1.539714, 16.961841], [0.694967, 3.852705, 17.560832], [2.037303, 6.071329, 18.226842], [0.668135, 0.204159, 18.883915], [2.036489, 2.462956, 19.504466], [0.678828, 4.719171, 20.138549], [2.034325, 6.977224, 20.780159], [0.680116, 1.117856, 0.323455], [2.037638, 3.366983, 0.979845], [0.67874, 5.624133, 1.601065], [2.041959, 7.900837, 2.214848], [0.682072, 2.013537, 2.887329], [2.043258, 4.232924, 3.581207], [0.681698, 6.590797, 4.103653], [2.044446, 0.610925, 4.75208], [2.057631, 3.514477, 15.306241], [0.704138, 5.678234, 14.639086], [2.036872, 8.048668, 14.138808], [0.705154, 2.116743, 13.449584], [2.066253, 4.361988, 12.786563], [0.673161, 6.663848, 12.192443], [2.057521, 0.749682, 11.551249], [0.688626, 3.000038, 10.889519], [2.050559, 5.295487, 10.26536], [0.692343, 7.542007, 9.609455], [2.050776, 1.650222, 8.996063], [0.690516, 3.90619, 8.361208], [2.04868, 6.168514, 7.69807], [0.692991, 0.236254, 7.025282], [2.048128, 2.559761, 6.446929], [0.688789, 4.746509, 5.843701], [3.370029, 7.519145, 16.398632], [4.761659, 1.533427, 16.88146], [3.428476, 3.828484, 17.562784], [4.748371, 6.078211, 18.262033], [3.396819, 0.209242, 18.887055], [4.756843, 2.456857, 19.496432], [3.395477, 4.714564, 20.14], [4.755114, 6.977118, 20.787145], [3.397464, 1.120925, 0.323005], [4.759089, 3.36621, 0.977424], [3.396843, 5.619712, 1.603491], [4.760244, 7.903684, 2.212521], [3.400298, 2.014723, 2.886845], [4.762194, 4.229903, 3.580233], [3.402432, 6.591428, 4.104353], [4.764365, 0.609811, 4.752926], [4.886786, 3.614625, 15.301497], [3.43012, 5.705795, 14.657249], [4.741809, 8.141783, 14.152651], [3.427642, 2.143341, 13.472372], [4.793594, 4.378831, 12.736913], [3.431958, 6.663036, 12.171234], [4.777051, 0.753157, 11.544335], [3.412363, 2.998564, 10.885218], [4.77617, 5.301147, 10.252435], [3.412651, 7.539494, 9.605126], [4.76938, 1.638206, 8.964794], [3.410813, 3.903066, 8.356629], [4.767193, 6.166811, 7.68836], [3.403948, 0.241857, 7.030946], [4.767693, 2.563362, 6.435325], [3.40545, 4.746666, 5.842904], [6.063306, 7.364609, 16.301996], [7.442618, 1.444055, 16.896903], [6.14945, 3.809964, 17.594987], [7.470122, 6.074452, 18.223314], [6.104884, 0.201231, 18.853871], [7.482432, 2.453881, 19.495985], [6.116947, 4.715977, 20.138356], [7.469145, 6.973963, 20.779512], [6.116759, 1.111771, 0.300754], [7.475269, 3.367065, 0.976842], [6.115849, 5.621113, 1.605933], [7.477725, 7.903155, 2.212413], [6.11883, 2.01018, 2.878309], [7.481624, 4.229608, 3.579044], [6.119223, 6.591043, 4.104788], [7.4785, 0.609325, 4.752126], [7.509085, 3.502327, 15.295065], [5.382145, 5.674754, 15.245761], [7.484319, 8.067437, 14.167108], [6.1391, 2.14628, 13.442995], [7.472536, 4.405139, 12.799998], [6.130179, 6.657128, 12.21534], [7.485423, 0.752575, 11.554595], [6.13712, 2.996047, 10.885794], [7.483534, 5.299565, 10.262989], [6.129096, 7.545032, 9.603713], [7.489318, 1.63764, 8.970148], [6.129655, 3.902, 8.357473], [7.487281, 6.16673, 7.696938], [6.128075, 0.241559, 7.043305], [7.487563, 2.561327, 6.437386], [6.126658, 4.746091, 5.841304]]}, "relaxed_by_dft_angstrom": {"symbols": ["Ir", "Ir", "Ir", "Ir", "Ir", "Ir", "Ir", "Ir", "Ir", "Ir", "Ir", "Ir", "Ir", "Ir", "Ir", "Ir", "Ir", "Ir", "Ir", "Ir", "Ir", "Ir", "Ir", "Ir", "Ir", "Ir", "Ir", "Ir", "Ir", "Ir", "Ir", "Ir", "Ir", "Ir", "Ir", "Ir", "Ir", "Ir", "Ir", "Ir", "Ir", "Ir", "Ir", "Ir", "Ir", "Ir", "Ir", "Ir", "Ir", "Ir", "Ir", "Ir", "Ir", "Ir", "Ir", "Ir", "Ir", "Ir", "Ir", "Ir", "Ir", "Ir", "Ir", "Ir", "Ir", "Ir", "Ir", "Ir", "Ir", "Ir", "Ir", "Ir", "Ir", "Ir", "Ir", "Ir", "Ir", "Ir", "Ir", "Ir", "Ir", "O", "Ir", "Ir", "Ir", "Ir", "Ir", "Ir", "Ir", "Ir", "Ir", "Ir", "Ir", "Ir", "Ir", "Ir"], "cell": [[8.154992, 0.0, 0.0], [0.0, 8.154992, 0.0], [0.0, 0.0, 21.099792]], "positions": [[0.679136, 7.470996, 16.386319], [2.020753, 1.545641, 16.970232], [0.695645, 3.843183, 17.566177], [2.0373, 6.070601, 18.225504], [0.672085, 0.194239, 18.882726], [2.037196, 2.458732, 19.505367], [0.681694, 4.718446, 20.1366], [2.037839, 6.975351, 20.782169], [0.681775, 1.115952, 0.321561], [2.039961, 3.364849, 0.975942], [0.681266, 5.619604, 1.602821], [2.043195, 7.897553, 2.212571], [0.684808, 2.011717, 2.887404], [2.043956, 4.229792, 3.583429], [0.683006, 6.591021, 4.104289], [2.046109, 0.608752, 4.750297], [2.057333, 3.522767, 15.306937], [0.700253, 5.681011, 14.638865], [2.037876, 8.040713, 14.141638], [0.700853, 2.117954, 13.449752], [2.058201, 4.366715, 12.784718], [0.668786, 6.658868, 12.185485], [2.055925, 0.746699, 11.555919], [0.686918, 2.998419, 10.889302], [2.04781, 5.296635, 10.263123], [0.691671, 7.541777, 9.608536], [2.050624, 1.648975, 8.994412], [0.691349, 3.911006, 8.36167], [2.050184, 6.172805, 7.696342], [0.693594, 0.238905, 7.020523], [2.048126, 2.561332, 6.446707], [0.688511, 4.748557, 5.84284], [3.379462, 7.527678, 16.395261], [4.759479, 1.546456, 16.899203], [3.427362, 3.829948, 17.56757], [4.751149, 6.072594, 18.252721], [3.398971, 0.196307, 18.886196], [4.758962, 2.460032, 19.498219], [3.397314, 4.713651, 20.139126], [4.760804, 6.97591, 20.787261], [3.402774, 1.12027, 0.323], [4.761266, 3.365117, 0.975667], [3.399963, 5.617503, 1.603545], [4.760702, 7.901474, 2.211333], [3.401097, 2.013399, 2.88736], [4.762984, 4.228122, 3.579522], [3.404344, 6.590725, 4.104496], [4.765076, 0.608728, 4.753891], [4.876368, 3.624414, 15.305701], [3.414714, 5.695566, 14.665548], [4.749571, 8.134461, 14.148957], [3.43043, 2.142005, 13.467874], [4.782176, 4.374045, 12.738539], [3.437095, 6.657186, 12.169707], [4.777836, 0.755196, 11.543657], [3.4077, 2.996748, 10.887159], [4.779564, 5.300357, 10.254847], [3.41194, 7.539409, 9.606736], [4.766908, 1.638487, 8.963534], [3.409777, 3.909208, 8.357809], [4.767963, 6.171111, 7.682506], [3.400943, 0.246279, 7.028445], [4.767431, 2.566019, 6.442376], [3.406166, 4.748742, 5.84244], [6.061549, 7.372472, 16.305085], [7.447837, 1.453988, 16.896475], [6.144596, 3.815276, 17.593185], [7.470899, 6.066927, 18.216614], [6.109334, 0.189978, 18.844542], [7.484533, 2.456712, 19.49412], [6.11995, 4.715932, 20.13691], [7.473665, 6.96999, 20.781264], [6.119386, 1.109467, 0.297443], [7.476573, 3.365218, 0.973555], [6.117578, 5.61785, 1.60572], [7.479223, 7.901725, 2.209889], [6.121052, 2.008197, 2.880695], [7.482109, 4.228029, 3.575701], [6.121447, 6.589819, 4.104611], [7.480458, 0.6092, 4.751238], [7.502307, 3.516445, 15.299088], [5.356603, 5.676862, 15.253135], [7.488974, 8.063368, 14.171136], [6.141762, 2.144383, 13.451696], [7.465895, 4.398945, 12.79581], [6.127114, 6.663947, 12.213892], [7.488174, 0.751323, 11.551956], [6.137493, 2.993811, 10.890061], [7.479508, 5.300998, 10.264484], [6.127645, 7.551704, 9.598383], [7.488353, 1.637344, 8.969232], [6.127077, 3.908051, 8.361756], [7.488851, 6.169488, 7.69057], [6.128709, 0.247105, 7.044004], [7.4863, 2.563905, 6.443187], [6.126982, 4.747353, 5.842376]]}}, {"cell": "Σ9(221) tilt boundary with one O", "site": "interstitial, with like sites only 2.72 Å apart, 5 neighbours at 1.92–2.45 Å and the next at 2.91", "energy_from_the_grain_eV": -0.624, "k_mesh": [4, 4, 2], "energy_eV": -1147630.7624601992, "stress_GPa": [[0.6141, -0.0, -0.0], [-0.0, -1.2265, 0.8964], [-0.0, 0.8964, -3.2299]], "total_site_moment_bohr_magnetons": 0.0, "start_made_by": "relaxation in the learned potential PET-OMat", "start_angstrom": {"symbols": ["Ir", "Ir", "Ir", "Ir", "Ir", "Ir", "Ir", "Ir", "Ir", "Ir", "Ir", "Ir", "Ir", "Ir", "Ir", "Ir", "Ir", "Ir", "Ir", "Ir", "Ir", "Ir", "Ir", "Ir", "Ir", "Ir", "Ir", "Ir", "Ir", "Ir", "Ir", "Ir", "Ir", "Ir", "Ir", "Ir", "Ir", "Ir", "Ir", "Ir", "Ir", "Ir", "Ir", "Ir", "Ir", "Ir", "Ir", "Ir", "Ir", "Ir", "Ir", "Ir", "Ir", "Ir", "Ir", "Ir", "Ir", "Ir", "Ir", "Ir", "Ir", "Ir", "Ir", "Ir", "Ir", "Ir", "Ir", "Ir", "Ir", "Ir", "Ir", "Ir", "Ir", "Ir", "Ir", "Ir", "Ir", "Ir", "Ir", "Ir", "Ir", "Ir", "Ir", "Ir", "Ir", "Ir", "Ir", "Ir", "Ir", "Ir", "Ir", "Ir", "Ir", "Ir", "Ir", "Ir", "O"], "cell": [[8.154992, 0.0, 0.0], [0.0, 8.154992, 0.0], [0.0, 0.0, 21.099792]], "positions": [[0.675854, 7.560206, 16.388931], [2.034791, 1.580726, 17.000402], [0.675854, 3.931805, 17.547487], [2.035626, 6.151294, 18.235043], [0.675854, 0.262833, 18.902973], [2.03651, 2.53516, 19.505751], [0.675854, 4.782221, 20.123393], [2.036118, 7.033702, 20.78642], [0.675854, 1.182725, 0.322908], [2.035756, 3.432899, 0.962552], [0.675854, 5.68349, 1.596069], [2.037976, 7.953993, 2.206258], [0.675854, 2.06719, 2.872025], [2.064084, 4.294992, 3.511614], [0.675854, 6.628606, 4.071764], [2.041859, 0.68856, 4.724405], [2.034739, 3.468056, 15.29791], [0.675854, 5.649501, 14.695911], [2.03447, 7.989218, 14.131548], [0.675854, 2.053152, 13.444223], [2.035151, 4.31948, 12.79142], [0.675854, 6.590074, 12.180597], [2.038682, 0.688498, 11.551257], [0.675854, 2.941355, 10.897019], [2.03633, 5.234338, 10.268389], [0.675854, 7.47994, 9.622256], [2.04356, 1.577197, 8.999265], [0.675854, 3.857506, 8.36585], [2.10435, 6.093933, 7.757587], [0.675854, 0.318744, 7.063902], [2.076, 2.500765, 6.502719], [0.675854, 4.476186, 5.713268], [3.395084, 7.561309, 16.387138], [4.75335, 1.582622, 17.002967], [3.393382, 3.930521, 17.553536], [4.75335, 6.150357, 18.23457], [3.393612, 0.263714, 18.900326], [4.75335, 2.540441, 19.505576], [3.395667, 4.788485, 20.136971], [4.75335, 7.038473, 20.783493], [3.393931, 1.179479, 0.322843], [4.75335, 3.425688, 0.974826], [3.39554, 5.686129, 1.60216], [4.75335, 7.954486, 2.210929], [3.396645, 2.06677, 2.876689], [4.75335, 4.303347, 3.549712], [3.395285, 6.626611, 4.134483], [4.75335, 0.659003, 4.734937], [4.75335, 3.470943, 15.300181], [3.393011, 5.650433, 14.694142], [4.75335, 7.989176, 14.127812], [3.394295, 2.052954, 13.456673], [4.75335, 4.32518, 12.796974], [3.39352, 6.593824, 12.183987], [4.75335, 0.678451, 11.53618], [3.398444, 2.937425, 10.911009], [4.75335, 5.234922, 10.277882], [3.393861, 7.47428, 9.611806], [4.75335, 1.58617, 8.998493], [3.398181, 3.85167, 8.386977], [4.75335, 6.103805, 7.685649], [3.400697, 0.17117, 7.001514], [4.75335, 2.50656, 6.494476], [3.393144, 4.679042, 5.829172], [6.111616, 7.561309, 16.387138], [7.471908, 1.580726, 17.000402], [6.113317, 3.930521, 17.553536], [7.471074, 6.151294, 18.235043], [6.113088, 0.263714, 18.900326], [7.47019, 2.53516, 19.505751], [6.111032, 4.788485, 20.136971], [7.470581, 7.033702, 20.78642], [6.112768, 1.179479, 0.322843], [7.470943, 3.432899, 0.962552], [6.111159, 5.686129, 1.60216], [7.468723, 7.953993, 2.206258], [6.110055, 2.06677, 2.876689], [7.442615, 4.294992, 3.511614], [6.111415, 6.626611, 4.134483], [7.46484, 0.68856, 4.724405], [7.47196, 3.468056, 15.29791], [6.113688, 5.650433, 14.694142], [7.47223, 7.989218, 14.131548], [6.112404, 2.052954, 13.456673], [7.471549, 4.31948, 12.79142], [6.113179, 6.593824, 12.183987], [7.468017, 0.688498, 11.551257], [6.108256, 2.937425, 10.911009], [7.470369, 5.234338, 10.268389], [6.112839, 7.47428, 9.611806], [7.463139, 1.577197, 8.999265], [6.108519, 3.85167, 8.386977], [7.402349, 6.093933, 7.757587], [6.106002, 0.17117, 7.001514], [7.4307, 2.500765, 6.502719], [6.113556, 4.679042, 5.829172], [0.675854, 6.559458, 6.15532]]}, "relaxed_by_dft_angstrom": {"symbols": ["Ir", "Ir", "Ir", "Ir", "Ir", "Ir", "Ir", "Ir", "Ir", "Ir", "Ir", "Ir", "Ir", "Ir", "Ir", "Ir", "Ir", "Ir", "Ir", "Ir", "Ir", "Ir", "Ir", "Ir", "Ir", "Ir", "Ir", "Ir", "Ir", "Ir", "Ir", "Ir", "Ir", "Ir", "Ir", "Ir", "Ir", "Ir", "Ir", "Ir", "Ir", "Ir", "Ir", "Ir", "Ir", "Ir", "Ir", "Ir", "Ir", "Ir", "Ir", "Ir", "Ir", "Ir", "Ir", "Ir", "Ir", "Ir", "Ir", "Ir", "Ir", "Ir", "Ir", "Ir", "Ir", "Ir", "Ir", "Ir", "Ir", "Ir", "Ir", "Ir", "Ir", "Ir", "Ir", "Ir", "Ir", "Ir", "Ir", "Ir", "Ir", "Ir", "Ir", "Ir", "Ir", "Ir", "Ir", "Ir", "Ir", "Ir", "Ir", "Ir", "Ir", "Ir", "Ir", "Ir", "O"], "cell": [[8.154992, 0.0, 0.0], [0.0, 8.154992, 0.0], [0.0, 0.0, 21.099792]], "positions": [[0.675854, 7.589291, 16.383521], [2.035691, 1.599916, 17.020398], [0.675854, 3.973155, 17.523406], [2.036623, 6.18173, 18.227296], [0.675854, 0.291549, 18.907979], [2.037621, 2.574308, 19.506695], [0.675854, 4.812215, 20.109154], [2.036438, 7.063795, 20.778402], [0.675854, 1.227287, 0.315363], [2.035956, 3.480259, 0.966135], [0.675854, 5.710476, 1.576346], [2.049574, 8.016364, 2.177168], [0.675854, 2.1222, 2.884351], [2.040482, 4.350787, 3.5452], [0.675854, 6.731475, 3.958511], [2.052261, 0.738589, 4.707826], [2.036227, 3.434264, 15.294737], [0.675854, 5.620934, 14.721404], [2.034658, 7.942755, 14.120331], [0.675854, 2.01055, 13.462312], [2.035647, 4.279365, 12.79917], [0.675854, 6.547789, 12.193323], [2.037438, 0.647519, 11.555763], [0.675854, 2.889165, 10.909199], [2.04085, 5.190829, 10.288384], [0.675854, 7.428957, 9.647318], [2.036067, 1.515489, 8.987271], [0.675854, 3.790239, 8.423007], [2.089516, 6.044353, 7.787217], [0.675854, 0.160284, 7.046085], [2.045474, 2.492965, 6.504067], [0.675854, 4.579741, 5.887501], [3.39506, 7.589171, 16.381264], [4.75335, 1.601162, 17.018391], [3.393834, 3.97319, 17.529965], [4.75335, 6.178831, 18.233945], [3.39619, 0.291215, 18.905773], [4.75335, 2.586022, 19.494396], [3.394499, 4.823292, 20.132568], [4.75335, 7.063888, 20.78786], [3.399373, 1.225654, 0.311482], [4.75335, 3.466401, 0.976652], [3.395657, 5.725329, 1.609513], [4.75335, 8.005652, 2.207672], [3.388753, 2.116215, 2.874702], [4.75335, 4.34438, 3.550985], [3.404109, 6.652495, 4.138319], [4.75335, 0.686576, 4.730856], [4.75335, 3.437445, 15.2928], [3.393998, 5.622343, 14.714156], [4.75335, 7.949725, 14.121927], [3.393418, 2.015764, 13.46404], [4.75335, 4.282084, 12.799401], [3.396572, 6.549652, 12.191612], [4.75335, 0.641819, 11.552152], [3.395216, 2.892935, 10.911107], [4.75335, 5.18997, 10.278557], [3.399146, 7.434749, 9.625364], [4.75335, 1.531541, 9.005326], [3.397855, 3.806548, 8.393357], [4.75335, 6.07054, 7.694475], [3.403687, 0.119657, 6.988347], [4.75335, 2.474133, 6.512118], [3.39956, 4.65056, 5.834785], [6.11164, 7.589171, 16.381264], [7.471008, 1.599916, 17.020398], [6.112865, 3.97319, 17.529965], [7.470076, 6.18173, 18.227296], [6.110509, 0.291215, 18.905773], [7.469079, 2.574308, 19.506695], [6.112201, 4.823292, 20.132568], [7.470262, 7.063795, 20.778402], [6.107327, 1.225654, 0.311482], [7.470744, 3.480259, 0.966135], [6.111042, 5.725329, 1.609513], [7.457126, 8.016364, 2.177168], [6.117946, 2.116215, 2.874702], [7.466218, 4.350787, 3.5452], [6.10259, 6.652495, 4.138319], [7.454439, 0.738589, 4.707826], [7.470473, 3.434264, 15.294737], [6.112702, 5.622343, 14.714156], [7.472041, 7.942755, 14.120331], [6.113281, 2.015764, 13.46404], [7.471052, 4.279365, 12.79917], [6.110128, 6.549652, 12.191612], [7.469262, 0.647519, 11.555763], [6.111484, 2.892935, 10.911107], [7.465849, 5.190829, 10.288384], [6.107554, 7.434749, 9.625364], [7.470633, 1.515489, 8.987271], [6.108844, 3.806548, 8.393357], [7.417184, 6.044353, 7.787217], [6.103012, 0.119657, 6.988347], [7.461225, 2.492965, 6.504067], [6.107139, 4.65056, 5.834785], [0.675854, 6.608284, 5.87136]]}}, {"cell": "Σ9(221) tilt boundary with one O", "site": "interstitial, with like sites only 2.72 Å apart, 3 neighbours at 2.01–2.02 Å and the next at 2.48", "energy_from_the_grain_eV": -0.465, "k_mesh": [4, 4, 2], "energy_eV": -1147630.6261863618, "stress_GPa": [[0.3505, -0.0, -0.0], [-0.0, -1.7676, -0.4242], [-0.0, -0.4242, -2.6654]], "total_site_moment_bohr_magnetons": 0.0, "start_made_by": "relaxation in the learned potential PET-OMat", "start_angstrom": {"symbols": ["Ir", "Ir", "Ir", "Ir", "Ir", "Ir", "Ir", "Ir", "Ir", "Ir", "Ir", "Ir", "Ir", "Ir", "Ir", "Ir", "Ir", "Ir", "Ir", "Ir", "Ir", "Ir", "Ir", "Ir", "Ir", "Ir", "Ir", "Ir", "Ir", "Ir", "Ir", "Ir", "Ir", "Ir", "Ir", "Ir", "Ir", "Ir", "Ir", "Ir", "Ir", "Ir", "Ir", "Ir", "Ir", "Ir", "Ir", "Ir", "Ir", "Ir", "Ir", "Ir", "Ir", "Ir", "Ir", "Ir", "Ir", "Ir", "Ir", "Ir", "Ir", "Ir", "Ir", "Ir", "Ir", "Ir", "Ir", "Ir", "Ir", "Ir", "Ir", "Ir", "Ir", "Ir", "Ir", "Ir", "Ir", "Ir", "Ir", "Ir", "Ir", "Ir", "Ir", "Ir", "Ir", "Ir", "Ir", "Ir", "Ir", "Ir", "Ir", "Ir", "Ir", "Ir", "Ir", "Ir", "O"], "cell": [[8.154992, 0.0, 0.0], [0.0, 8.154992, 0.0], [0.0, 0.0, 21.099792]], "positions": [[0.679158, 7.544452, 16.393451], [2.038608, 1.567911, 16.992302], [0.679158, 3.907705, 17.556011], [2.038428, 6.127812, 18.235699], [0.679158, 0.242253, 18.900095], [2.041025, 2.511857, 19.504446], [0.679158, 4.762034, 20.131491], [2.037081, 7.011683, 20.784415], [0.679158, 1.15765, 0.31603], [2.036426, 3.394201, 0.970601], [0.679158, 5.643641, 1.587825], [2.040771, 7.921991, 2.206894], [0.679158, 2.038965, 2.880272], [2.035498, 4.241431, 3.550679], [0.679158, 6.604745, 4.109413], [2.037334, 0.618649, 4.757879], [2.038331, 3.481349, 15.30097], [0.679158, 5.659621, 14.689577], [2.038914, 8.007591, 14.141089], [0.679158, 2.070437, 13.455484], [2.038785, 4.344431, 12.793205], [0.679158, 6.617668, 12.186237], [2.037328, 0.706164, 11.553065], [0.679158, 2.961, 10.907477], [2.036025, 5.260789, 10.2709], [0.679158, 7.495174, 9.605889], [2.03215, 1.610675, 9.011403], [0.679158, 3.885637, 8.381146], [2.04954, 6.135881, 7.692204], [0.679158, 0.205017, 7.029338], [2.02282, 2.52148, 6.488946], [0.679158, 4.71561, 5.839829], [3.397795, 7.544201, 16.395442], [4.756654, 1.568287, 16.995293], [3.397597, 3.90649, 17.556565], [4.756654, 6.129781, 18.239551], [3.397485, 0.242398, 18.901925], [4.756654, 2.510242, 19.509675], [3.395401, 4.756406, 20.13311], [4.756654, 7.006035, 20.786779], [3.39344, 1.155725, 0.327826], [4.756654, 3.399853, 0.973126], [3.39389, 5.643725, 1.576966], [4.756654, 7.929043, 2.192627], [3.391711, 2.033961, 2.89832], [4.756654, 4.26254, 3.563385], [3.308447, 6.534831, 4.051302], [4.756654, 0.766432, 4.747338], [4.756654, 3.479205, 15.299971], [3.398027, 5.658625, 14.693654], [4.756654, 8.007558, 14.141349], [3.396542, 2.069358, 13.454938], [4.756654, 4.340243, 12.789538], [3.397694, 6.614304, 12.186432], [4.756654, 0.708523, 11.555342], [3.393951, 2.963973, 10.912328], [4.756654, 5.26191, 10.262765], [3.393751, 7.499657, 9.621345], [4.756654, 1.611513, 9.010201], [3.391102, 3.874341, 8.383686], [4.756654, 6.122932, 7.734522], [3.363421, 0.285948, 7.115406], [4.756654, 2.566633, 6.505081], [3.355076, 4.652549, 5.832725], [6.115512, 7.544201, 16.395442], [7.474699, 1.567911, 16.992302], [6.11571, 3.90649, 17.556565], [7.47488, 6.127812, 18.235699], [6.115822, 0.242398, 18.901925], [7.472282, 2.511857, 19.504446], [6.117907, 4.756406, 20.13311], [7.476226, 7.011683, 20.784415], [6.119867, 1.155725, 0.327826], [7.476881, 3.394201, 0.970601], [6.119417, 5.643725, 1.576966], [7.472536, 7.921991, 2.206894], [6.121596, 2.033961, 2.89832], [7.477809, 4.241431, 3.550679], [6.204861, 6.534831, 4.051302], [7.475974, 0.618649, 4.757879], [7.474976, 3.481349, 15.30097], [6.11528, 5.658625, 14.693654], [7.474394, 8.007591, 14.141089], [6.116765, 2.069358, 13.454938], [7.474522, 4.344431, 12.793205], [6.115613, 6.614304, 12.186432], [7.475979, 0.706164, 11.553065], [6.119356, 2.963973, 10.912328], [7.477282, 5.260789, 10.2709], [6.119556, 7.499657, 9.621345], [7.481157, 1.610675, 9.011403], [6.122205, 3.874341, 8.383686], [7.463768, 6.135881, 7.692204], [6.149886, 0.285948, 7.115406], [7.490487, 2.52148, 6.488946], [6.158231, 4.652549, 5.832725], [4.756654, 6.975882, 5.391269]]}, "relaxed_by_dft_angstrom": {"symbols": ["Ir", "Ir", "Ir", "Ir", "Ir", "Ir", "Ir", "Ir", "Ir", "Ir", "Ir", "Ir", "Ir", "Ir", "Ir", "Ir", "Ir", "Ir", "Ir", "Ir", "Ir", "Ir", "Ir", "Ir", "Ir", "Ir", "Ir", "Ir", "Ir", "Ir", "Ir", "Ir", "Ir", "Ir", "Ir", "Ir", "Ir", "Ir", "Ir", "Ir", "Ir", "Ir", "Ir", "Ir", "Ir", "Ir", "Ir", "Ir", "Ir", "Ir", "Ir", "Ir", "Ir", "Ir", "Ir", "Ir", "Ir", "Ir", "Ir", "Ir", "Ir", "Ir", "Ir", "Ir", "Ir", "Ir", "Ir", "Ir", "Ir", "Ir", "Ir", "Ir", "Ir", "Ir", "Ir", "Ir", "Ir", "Ir", "Ir", "Ir", "Ir", "Ir", "Ir", "Ir", "Ir", "Ir", "Ir", "Ir", "Ir", "Ir", "Ir", "Ir", "Ir", "Ir", "Ir", "Ir", "O"], "cell": [[8.154992, 0.0, 0.0], [0.0, 8.154992, 0.0], [0.0, 0.0, 21.099792]], "positions": [[0.679158, 7.54396, 16.393713], [2.03814, 1.565965, 16.993067], [0.679158, 3.90685, 17.554696], [2.036814, 6.123227, 18.233989], [0.679158, 0.238091, 18.900738], [2.039272, 2.511307, 19.502159], [0.679158, 4.757799, 20.133734], [2.03836, 7.005507, 20.783451], [0.679158, 1.148818, 0.319465], [2.035825, 3.38856, 0.975226], [0.679158, 5.645606, 1.583689], [2.042059, 7.92267, 2.212157], [0.679158, 2.04338, 2.884053], [2.038585, 4.24559, 3.55372], [0.679158, 6.601527, 4.101049], [2.031277, 0.611705, 4.756511], [2.037826, 3.481808, 15.301547], [0.679158, 5.660059, 14.688985], [2.039295, 8.009042, 14.142479], [0.679158, 2.07092, 13.456483], [2.039467, 4.34664, 12.794886], [0.679158, 6.621116, 12.186158], [2.039904, 0.708696, 11.553496], [0.679158, 2.966747, 10.911376], [2.038981, 5.262185, 10.272195], [0.679158, 7.496817, 9.609097], [2.028751, 1.617239, 9.017091], [0.679158, 3.890615, 8.383079], [2.046134, 6.139427, 7.693539], [0.679158, 0.205444, 7.030996], [2.020638, 2.517117, 6.490178], [0.679158, 4.720499, 5.839985], [3.397924, 7.54226, 16.39683], [4.756654, 1.567041, 16.996265], [3.399059, 3.902475, 17.555962], [4.756654, 6.125173, 18.23443], [3.397225, 0.237633, 18.903113], [4.756654, 2.509933, 19.508945], [3.394725, 4.752268, 20.132731], [4.756654, 7.002513, 20.782601], [3.390532, 1.154751, 0.323567], [4.756654, 3.396697, 0.972502], [3.397117, 5.635897, 1.575488], [4.756654, 7.933726, 2.181604], [3.394922, 2.030881, 2.90059], [4.756654, 4.262487, 3.565913], [3.311326, 6.539363, 4.052613], [4.756654, 0.749518, 4.760062], [4.756654, 3.480782, 15.301058], [3.39826, 5.658878, 14.694468], [4.756654, 8.010593, 14.143185], [3.396837, 2.070669, 13.457556], [4.756654, 4.343887, 12.785388], [3.398632, 6.617032, 12.18523], [4.756654, 0.711418, 11.555488], [3.393437, 2.967393, 10.911736], [4.756654, 5.263691, 10.258578], [3.392605, 7.503038, 9.619356], [4.756654, 1.613543, 9.01427], [3.393179, 3.8817, 8.379396], [4.756654, 6.138108, 7.700114], [3.357494, 0.290984, 7.123848], [4.756654, 2.562808, 6.500129], [3.350108, 4.651314, 5.83765], [6.115384, 7.54226, 16.39683], [7.475167, 1.565965, 16.993067], [6.114248, 3.902475, 17.555962], [7.476494, 6.123227, 18.233989], [6.116083, 0.237633, 18.903113], [7.474035, 2.511307, 19.502159], [6.118583, 4.752268, 20.132731], [7.474947, 7.005507, 20.783451], [6.122775, 1.154751, 0.323567], [7.477482, 3.38856, 0.975226], [6.11619, 5.635897, 1.575488], [7.471249, 7.92267, 2.212157], [6.118386, 2.030881, 2.90059], [7.474722, 4.24559, 3.55372], [6.201981, 6.539363, 4.052613], [7.482031, 0.611705, 4.756511], [7.475481, 3.481808, 15.301547], [6.115048, 5.658878, 14.694468], [7.474012, 8.009042, 14.142479], [6.116471, 2.070669, 13.457556], [7.47384, 4.34664, 12.794886], [6.114675, 6.617032, 12.18523], [7.473404, 0.708696, 11.553496], [6.11987, 2.967393, 10.911736], [7.474327, 5.262185, 10.272195], [6.120702, 7.503038, 9.619356], [7.484557, 1.617239, 9.017091], [6.120128, 3.8817, 8.379396], [7.467173, 6.139427, 7.693539], [6.155813, 0.290984, 7.123848], [7.492669, 2.517117, 6.490178], [6.163199, 4.651314, 5.83765], [4.756654, 6.982382, 5.37124]]}}, {"cell": "clean Σ5(100) twist boundary", "k_mesh": [4, 4, 2], "energy_eV": -1194859.4701847893, "stress_GPa": [[1.1588, 0.0, -0.0], [0.0, 1.1588, -0.0], [-0.0, -0.0, -0.0754]], "total_site_moment_bohr_magnetons": 0.0, "start_made_by": "relaxation in the learned potential PET-OMat", "start_angstrom": {"symbols": ["Ir", "Ir", "Ir", "Ir", "Ir", "Ir", "Ir", "Ir", "Ir", "Ir", "Ir", "Ir", "Ir", "Ir", "Ir", "Ir", "Ir", "Ir", "Ir", "Ir", "Ir", "Ir", "Ir", "Ir", "Ir", "Ir", "Ir", "Ir", "Ir", "Ir", "Ir", "Ir", "Ir", "Ir", "Ir", "Ir", "Ir", "Ir", "Ir", "Ir", "Ir", "Ir", "Ir", "Ir", "Ir", "Ir", "Ir", "Ir", "Ir", "Ir", "Ir", "Ir", "Ir", "Ir", "Ir", "Ir", "Ir", "Ir", "Ir", "Ir", "Ir", "Ir", "Ir", "Ir", "Ir", "Ir", "Ir", "Ir", "Ir", "Ir", "Ir", "Ir", "Ir", "Ir", "Ir", "Ir", "Ir", "Ir", "Ir", "Ir", "Ir", "Ir", "Ir", "Ir", "Ir", "Ir", "Ir", "Ir", "Ir", "Ir", "Ir", "Ir", "Ir", "Ir", "Ir", "Ir", "Ir", "Ir", "Ir", "Ir"], "cell": [[8.154992, -2.718331, 0.0], [2.718331, 8.154992, 0.0], [0.0, 0.0, 19.742347]], "positions": [[7.869283, 2.595822, 15.988412], [2.447901, 2.577723, 15.988412], [2.449311, 5.312743, 15.67118], [10.605713, 5.329432, 15.988412], [7.902661, -0.125328, 15.988412], [9.24627, 3.935602, 17.812352], [3.807344, 3.971553, 17.812352], [6.508831, 1.234114, 17.812352], [1.090146, 1.235247, 17.849702], [9.263113, 1.236379, 17.812352], [10.581943, 5.308382, 0.010557], [7.881611, -0.101558, 0.010557], [7.890333, 2.572052, 0.010557], [2.471671, 2.598773, 0.010557], [2.449311, 5.312743, 0.010557], [1.090146, 1.235247, 1.913758], [9.263113, 1.236379, 1.951109], [9.24627, 3.935602, 1.951109], [3.807344, 3.971553, 1.951109], [6.508831, 1.234114, 1.951109], [2.447901, 2.577723, 3.775049], [2.449311, 5.312743, 4.09228], [5.169051, 2.611102, 3.775049], [7.902661, -0.125328, 3.775049], [7.869283, 2.595822, 3.775049], [8.715669, 2.313693, 13.646222], [2.73003, 3.424109, 13.646222], [10.323584, 4.483046, 13.646222], [7.056275, 0.1568, 13.646222], [1.090146, 1.235247, 13.963454], [2.449311, 5.312743, 11.784931], [4.635667, 3.695446, 11.822282], [6.784939, 2.062438, 11.822282], [8.987006, 0.408056, 11.822282], [8.417947, 4.211709, 11.822282], [7.087378, 0.163186, 9.88173], [1.090146, 1.235247, 9.88173], [8.684567, 2.307308, 9.88173], [2.736415, 3.393007, 9.88173], [10.317198, 4.514148, 9.88173], [8.987006, 0.408056, 7.941179], [2.981285, 1.493379, 7.941179], [2.449311, 5.312743, 7.978529], [4.635667, 3.695446, 7.941179], [6.784939, 2.062438, 7.941179], [2.73003, 3.424109, 6.117239], [10.323584, 4.483046, 6.117239], [7.056275, 0.1568, 6.117239], [1.090146, 1.235247, 5.800007], [8.715669, 2.313693, 6.117239], [2.432621, -0.122508, 15.988412], [7.884562, 5.296053, 15.988412], [5.167641, -0.123918, 15.67118], [5.169051, 2.611102, 15.988412], [5.184331, 5.311333, 15.988412], [3.809609, 1.217271, 17.812352], [6.525674, -1.465108, 17.812352], [3.7905, 6.670776, 17.812352], [6.526807, 3.953578, 17.849702], [6.544783, 6.673041, 17.812352], [5.145281, 2.590051, 0.010557], [5.163281, 5.335103, 0.010557], [2.453672, -0.146278, 0.010557], [7.908332, 5.317104, 0.010557], [5.167641, -0.123918, 0.010557], [6.526807, 3.953578, 1.913758], [6.544783, 6.673041, 1.951109], [3.809609, 1.217271, 1.951109], [6.525674, -1.465108, 1.951109], [3.7905, 6.670776, 1.951109], [7.884562, 5.296053, 3.775049], [5.167641, -0.123918, 4.09228], [10.605713, 5.329432, 3.775049], [5.184331, 5.311333, 3.775049], [2.432621, -0.122508, 3.775049], [3.279008, -0.404637, 13.646222], [8.166691, 6.14244, 13.646222], [4.886923, 1.764716, 13.646222], [4.337945, 5.593462, 13.646222], [6.526807, 3.953578, 13.963454], [5.167641, -0.123918, 11.784931], [7.353997, -1.741215, 11.822282], [4.066608, 7.499099, 11.822282], [6.268675, 5.844717, 11.822282], [2.981285, 1.493379, 11.822282], [4.369047, 5.599847, 9.88173], [6.526807, 3.953578, 9.88173], [3.247905, -0.411023, 9.88173], [8.173077, 6.111337, 9.88173], [4.880537, 1.795818, 9.88173], [6.268675, 5.844717, 7.941179], [8.417947, 4.211709, 7.941179], [5.167641, -0.123918, 7.978529], [7.353997, -1.741215, 7.941179], [4.066608, 7.499099, 7.941179], [8.166691, 6.14244, 6.117239], [4.886923, 1.764716, 6.117239], [4.337945, 5.593462, 6.117239], [6.526807, 3.953578, 5.800007], [3.279008, -0.404637, 6.117239]]}, "relaxed_by_dft_angstrom": {"symbols": ["Ir", "Ir", "Ir", "Ir", "Ir", "Ir", "Ir", "Ir", "Ir", "Ir", "Ir", "Ir", "Ir", "Ir", "Ir", "Ir", "Ir", "Ir", "Ir", "Ir", "Ir", "Ir", "Ir", "Ir", "Ir", "Ir", "Ir", "Ir", "Ir", "Ir", "Ir", "Ir", "Ir", "Ir", "Ir", "Ir", "Ir", "Ir", "Ir", "Ir", "Ir", "Ir", "Ir", "Ir", "Ir", "Ir", "Ir", "Ir", "Ir", "Ir", "Ir", "Ir", "Ir", "Ir", "Ir", "Ir", "Ir", "Ir", "Ir", "Ir", "Ir", "Ir", "Ir", "Ir", "Ir", "Ir", "Ir", "Ir", "Ir", "Ir", "Ir", "Ir", "Ir", "Ir", "Ir", "Ir", "Ir", "Ir", "Ir", "Ir", "Ir", "Ir", "Ir", "Ir", "Ir", "Ir", "Ir", "Ir", "Ir", "Ir", "Ir", "Ir", "Ir", "Ir", "Ir", "Ir", "Ir", "Ir", "Ir", "Ir"], "cell": [[8.154992, -2.718331, 0.0], [2.718331, 8.154992, 0.0], [0.0, 0.0, 19.742347]], "positions": [[7.865153, 2.603709, 15.983726], [2.440014, 2.573593, 15.983726], [2.449311, 5.312743, 15.682297], [10.6136, 5.333562, 15.983726], [7.906791, -0.133215, 15.983726], [9.245065, 3.939714, 17.816156], [3.808549, 3.967441, 17.816156], [6.512943, 1.235319, 17.816156], [1.090145, 1.235247, 17.852716], [9.259001, 1.235174, 17.816156], [10.582597, 5.306765, 0.010557], [7.879994, -0.102212, 0.010557], [7.89195, 2.572706, 0.010557], [2.471017, 2.60039, 0.010557], [2.449311, 5.312743, 0.010557], [1.090145, 1.235247, 1.910745], [9.259001, 1.235174, 1.947305], [9.245065, 3.939714, 1.947305], [3.808549, 3.967441, 1.947305], [6.512943, 1.235319, 1.947305], [2.440014, 2.573593, 3.779735], [2.449311, 5.312743, 4.081163], [5.176938, 2.615231, 3.779735], [7.906791, -0.133215, 3.779735], [7.865153, 2.603709, 3.779735], [8.723705, 2.317525, 13.650908], [2.726198, 3.432145, 13.650908], [10.327416, 4.47501, 13.650908], [7.04824, 0.152968, 13.650908], [1.090145, 1.235247, 13.952337], [2.449311, 5.312743, 11.781919], [4.632236, 3.692879, 11.818478], [6.787506, 2.059006, 11.818478], [8.984439, 0.411487, 11.818478], [8.421378, 4.214276, 11.818478], [7.088279, 0.161693, 9.88173], [1.090145, 1.235247, 9.88173], [8.683665, 2.308801, 9.88173], [2.734922, 3.392105, 9.88173], [10.318692, 4.51505, 9.88173], [8.984439, 0.411487, 7.944983], [2.984717, 1.495946, 7.944983], [2.449311, 5.312743, 7.981542], [4.632236, 3.692879, 7.944983], [6.787506, 2.059006, 7.944983], [2.726198, 3.432145, 6.112553], [10.327416, 4.47501, 6.112553], [7.04824, 0.152968, 6.112553], [1.090145, 1.235247, 5.811124], [8.723705, 2.317525, 6.112553], [2.428492, -0.114621, 15.983726], [7.876675, 5.291924, 15.983726], [5.167641, -0.123918, 15.682297], [5.176938, 2.615231, 15.983726], [5.188461, 5.303446, 15.983726], [3.808404, 1.221383, 17.816156], [6.526879, -1.46922, 17.816156], [3.794613, 6.671981, 17.816156], [6.526807, 3.953578, 17.852716], [6.540671, 6.671836, 17.816156], [5.145935, 2.588434, 0.010557], [5.161664, 5.334449, 0.010557], [2.455289, -0.145625, 0.010557], [7.907679, 5.318721, 0.010557], [5.167641, -0.123918, 0.010557], [6.526807, 3.953578, 1.910745], [6.540671, 6.671836, 1.947305], [3.808404, 1.221383, 1.947305], [6.526879, -1.46922, 1.947305], [3.794613, 6.671981, 1.947305], [7.876675, 5.291924, 3.779735], [5.167641, -0.123918, 4.081163], [10.6136, 5.333562, 3.779735], [5.188461, 5.303446, 3.779735], [2.428492, -0.114621, 3.779735], [3.287043, -0.400805, 13.650908], [8.162859, 6.150475, 13.650908], [4.890755, 1.75668, 13.650908], [4.329909, 5.58963, 13.650908], [6.526807, 3.953578, 13.952337], [5.167641, -0.123918, 11.781919], [7.350566, -1.743783, 11.818478], [4.069175, 7.495668, 11.818478], [6.266108, 5.848149, 11.818478], [2.984717, 1.495946, 11.818478], [4.369949, 5.598354, 9.88173], [6.526807, 3.953578, 9.88173], [3.247004, -0.40953, 9.88173], [8.171584, 6.110436, 9.88173], [4.88203, 1.796719, 9.88173], [6.266108, 5.848149, 7.944983], [8.421378, 4.214276, 7.944983], [5.167641, -0.123918, 7.981542], [7.350566, -1.743783, 7.944983], [4.069175, 7.495668, 7.944983], [8.162859, 6.150475, 6.112553], [4.890755, 1.75668, 6.112553], [4.329909, 5.58963, 6.112553], [6.526807, 3.953578, 5.811124], [3.287043, -0.400805, 6.112553]]}}, {"cell": "Σ5(100) twist boundary with one O", "site": "interstitial, 4 neighbours at 1.96 Å and the next at 3.20", "energy_from_the_grain_eV": -1.392, "k_mesh": [4, 4, 2], "energy_eV": -1195425.0057427834, "stress_GPa": [[-1.5322, 0.4239, 0.0], [0.4239, -0.4018, -0.0], [0.0, -0.0, -1.8041]], "total_site_moment_bohr_magnetons": 0.0, "start_made_by": "relaxation in the learned potential PET-OMat", "start_angstrom": {"symbols": ["Ir", "Ir", "Ir", "Ir", "Ir", "Ir", "Ir", "Ir", "Ir", "Ir", "Ir", "Ir", "Ir", "Ir", "Ir", "Ir", "Ir", "Ir", "Ir", "Ir", "Ir", "Ir", "Ir", "Ir", "Ir", "Ir", "Ir", "Ir", "Ir", "Ir", "Ir", "Ir", "Ir", "Ir", "Ir", "Ir", "Ir", "Ir", "Ir", "Ir", "Ir", "Ir", "Ir", "Ir", "Ir", "Ir", "Ir", "Ir", "Ir", "Ir", "Ir", "Ir", "Ir", "Ir", "Ir", "Ir", "Ir", "Ir", "Ir", "Ir", "Ir", "Ir", "Ir", "Ir", "Ir", "Ir", "Ir", "Ir", "Ir", "Ir", "Ir", "Ir", "Ir", "Ir", "Ir", "Ir", "Ir", "Ir", "Ir", "Ir", "Ir", "Ir", "Ir", "Ir", "Ir", "Ir", "Ir", "Ir", "Ir", "Ir", "Ir", "Ir", "Ir", "Ir", "Ir", "Ir", "Ir", "Ir", "Ir", "Ir", "O"], "cell": [[8.154992, -2.718331, 0.0], [2.718331, 8.154992, 0.0], [0.0, 0.0, 19.742347]], "positions": [[7.848653, 2.593976, 15.990197], [2.451444, 2.583894, 15.999685], [2.456471, 5.277417, 15.700774], [10.808758, 5.363603, 16.024742], [7.926347, -0.117779, 15.990197], [9.248307, 3.951205, 17.817396], [3.802236, 3.968768, 17.844711], [6.509108, 1.227101, 17.828839], [1.112639, 1.255625, 17.895272], [9.265893, 1.249095, 17.828839], [10.579412, 5.311739, 0.02044], [7.8827, -0.101086, 0.015602], [7.892301, 2.577283, 0.015602], [2.475798, 2.608329, 0.037708], [2.45153, 5.320715, 0.021101], [1.085333, 1.240111, 1.927221], [9.256943, 1.236472, 1.954238], [9.248187, 3.940524, 1.958227], [3.808491, 3.974898, 1.965476], [6.518057, 1.239724, 1.954238], [2.439717, 2.574718, 3.788438], [2.450593, 5.315157, 4.083422], [5.180292, 2.61981, 3.788438], [7.906632, -0.129188, 3.78636], [7.868368, 2.605385, 3.78636], [8.732104, 2.299492, 13.65317], [2.731178, 3.423096, 13.643682], [10.467535, 4.339932, 13.618625], [7.042897, 0.176704, 13.65317], [1.119086, 1.265261, 13.942593], [2.457096, 5.288994, 11.748096], [4.639122, 3.689806, 11.798655], [6.791385, 2.073932, 11.814527], [8.983616, 0.402265, 11.814527], [8.426718, 4.225067, 11.825971], [7.087829, 0.163871, 9.885418], [1.089154, 1.233588, 9.879919], [8.68717, 2.312327, 9.885418], [2.735999, 3.388936, 9.863312], [10.315176, 4.519032, 9.88058], [8.98403, 0.417733, 7.946783], [2.982213, 1.496066, 7.935545], [2.444559, 5.317789, 7.973799], [4.637796, 3.698463, 7.935545], [6.790971, 2.058463, 7.946783], [2.727302, 3.437474, 6.112583], [10.325663, 4.478727, 6.113646], [7.051824, 0.155748, 6.114662], [1.09174, 1.238597, 5.817598], [8.723178, 2.320448, 6.114662], [2.471752, -0.10765, 16.005442], [7.684572, 5.267586, 16.024742], [5.163537, -0.082889, 15.700774], [5.168565, 2.610633, 15.999685], [5.148258, 5.302179, 16.005442], [3.817773, 1.22576, 17.844711], [6.526693, -1.475008, 17.817396], [3.810192, 6.673218, 17.860444], [6.507369, 3.938903, 17.895272], [6.528148, 6.676302, 17.860444], [5.144211, 2.586199, 0.037708], [5.169569, 5.331724, 0.04518], [2.450439, -0.137197, 0.04518], [7.91392, 5.31945, 0.02044], [5.168479, -0.126186, 0.021101], [6.534676, 3.954417, 1.927221], [6.545518, 6.675342, 1.963129], [3.811519, 1.21963, 1.965476], [6.526814, -1.464327, 1.958227], [3.792822, 6.674178, 1.963129], [7.881347, 5.293499, 3.787375], [5.169415, -0.120629, 4.083422], [10.611984, 5.33769, 3.787375], [5.193442, 5.306357, 3.788996], [2.426567, -0.111828, 3.788996], [3.257658, -0.369619, 13.637925], [8.025796, 6.291256, 13.618625], [4.888831, 1.771432, 13.643682], [4.362351, 5.564148, 13.637925], [6.500922, 3.929267, 13.942593], [5.162913, -0.094466, 11.748096], [7.348282, -1.748871, 11.825971], [4.082912, 7.491381, 11.782922], [6.255426, 5.858139, 11.782922], [2.980887, 1.504723, 11.798655], [4.363029, 5.600571, 9.85584], [6.530854, 3.96094, 9.879919], [3.25698, -0.406044, 9.85584], [8.178157, 6.112158, 9.88058], [4.884008, 1.805591, 9.863312], [6.269898, 5.848486, 7.937892], [8.420407, 4.21645, 7.942794], [5.17545, -0.123261, 7.973799], [7.354594, -1.740254, 7.942794], [4.06844, 7.501035, 7.937892], [8.167668, 6.152461, 6.113646], [4.892707, 1.757054, 6.112583], [4.32871, 5.594601, 6.112025], [6.528269, 3.955931, 5.817598], [3.291299, -0.400072, 6.112025], [9.246666, 5.315595, 14.821684]]}, "relaxed_by_dft_angstrom": {"symbols": ["Ir", "Ir", "Ir", "Ir", "Ir", "Ir", "Ir", "Ir", "Ir", "Ir", "Ir", "Ir", "Ir", "Ir", "Ir", "Ir", "Ir", "Ir", "Ir", "Ir", "Ir", "Ir", "Ir", "Ir", "Ir", "Ir", "Ir", "Ir", "Ir", "Ir", "Ir", "Ir", "Ir", "Ir", "Ir", "Ir", "Ir", "Ir", "Ir", "Ir", "Ir", "Ir", "Ir", "Ir", "Ir", "Ir", "Ir", "Ir", "Ir", "Ir", "Ir", "Ir", "Ir", "Ir", "Ir", "Ir", "Ir", "Ir", "Ir", "Ir", "Ir", "Ir", "Ir", "Ir", "Ir", "Ir", "Ir", "Ir", "Ir", "Ir", "Ir", "Ir", "Ir", "Ir", "Ir", "Ir", "Ir", "Ir", "Ir", "Ir", "Ir", "Ir", "Ir", "Ir", "Ir", "Ir", "Ir", "Ir", "Ir", "Ir", "Ir", "Ir", "Ir", "Ir", "Ir", "Ir", "Ir", "Ir", "Ir", "Ir", "O"], "cell": [[8.154992, -2.718331, 0.0], [2.718331, 8.154992, 0.0], [0.0, 0.0, 19.742347]], "positions": [[7.845825, 2.592392, 15.989182], [2.45153, 2.581966, 15.998501], [2.449399, 5.278367, 15.710103], [10.799422, 5.380754, 16.02261], [7.929176, -0.116195, 15.989182], [9.247096, 3.94491, 17.817008], [3.804156, 3.967647, 17.846407], [6.505713, 1.229931, 17.827039], [1.118682, 1.250396, 17.896034], [9.269288, 1.246266, 17.827039], [10.578925, 5.311008, 0.015182], [7.883869, -0.101494, 0.016498], [7.891132, 2.577691, 0.016498], [2.477762, 2.609561, 0.041155], [2.45277, 5.32071, 0.02322], [1.082725, 1.239033, 1.925278], [9.256688, 1.237378, 1.951647], [9.249087, 3.941302, 1.959652], [3.808293, 3.97659, 1.967906], [6.518313, 1.238819, 1.951647], [2.438672, 2.575248, 3.788249], [2.450085, 5.314979, 4.084991], [5.181336, 2.61928, 3.788249], [7.90397, -0.127583, 3.784952], [7.87103, 2.60378, 3.784952], [8.733417, 2.296528, 13.654185], [2.732404, 3.424587, 13.644867], [10.449775, 4.331813, 13.620757], [7.041583, 0.179669, 13.654185], [1.112858, 1.268745, 13.933264], [2.465067, 5.289552, 11.747334], [4.636913, 3.690061, 11.796961], [6.786971, 2.073705, 11.816329], [8.98803, 0.402492, 11.816329], [8.423911, 4.219305, 11.82636], [7.08665, 0.164246, 9.884522], [1.090149, 1.232848, 9.8778], [8.688351, 2.311951, 9.884522], [2.736832, 3.386772, 9.859865], [10.315225, 4.519908, 9.885839], [8.983283, 0.417162, 7.949373], [2.98104, 1.49483, 7.933114], [2.44312, 5.320216, 7.975742], [4.638969, 3.699698, 7.933114], [6.791718, 2.059035, 7.949373], [2.726149, 3.437676, 6.112771], [10.325648, 4.479989, 6.114261], [7.054915, 0.155435, 6.116068], [1.09144, 1.239044, 5.81603], [8.720085, 2.320762, 6.116068], [2.474141, -0.108554, 16.003428], [7.693909, 5.250435, 16.02261], [5.17061, -0.083839, 15.710103], [5.168478, 2.612562, 15.998501], [5.145868, 5.303081, 16.003428], [3.815853, 1.226881, 17.846407], [6.527905, -1.468713, 17.817008], [3.808402, 6.669993, 17.853599], [6.501327, 3.944132, 17.896034], [6.529938, 6.679527, 17.853599], [5.142246, 2.584967, 0.041155], [5.169745, 5.330189, 0.044963], [2.450264, -0.135661, 0.044963], [7.914407, 5.320181, 0.015182], [5.167239, -0.126182, 0.02322], [6.537283, 3.955495, 1.925278], [6.544103, 6.674625, 1.962386], [3.811716, 1.217938, 1.967906], [6.525913, -1.465105, 1.959652], [3.794237, 6.674894, 1.962386], [7.882117, 5.2945, 3.786759], [5.169924, -0.120451, 4.084991], [10.611215, 5.336689, 3.786759], [5.194655, 5.305151, 3.790279], [2.425354, -0.110623, 3.790279], [3.255204, -0.368908, 13.63994], [8.043556, 6.299376, 13.620757], [4.887605, 1.769941, 13.644867], [4.364804, 5.563436, 13.63994], [6.507151, 3.925783, 13.933264], [5.154941, -0.095025, 11.747334], [7.35109, -1.743108, 11.82636], [4.083416, 7.495034, 11.789768], [6.254924, 5.854485, 11.789768], [2.983096, 1.504467, 11.796961], [4.361967, 5.599448, 9.856057], [6.529859, 3.96168, 9.8778], [3.258042, -0.40492, 9.856057], [8.178107, 6.111281, 9.885839], [4.883176, 1.807756, 9.859865], [6.269197, 5.849908, 7.938634], [8.420153, 4.217614, 7.941368], [5.176889, -0.125688, 7.975742], [7.354847, -1.741417, 7.941368], [4.069143, 7.499612, 7.938634], [8.167684, 6.1512, 6.114261], [4.89386, 1.756852, 6.112771], [4.327016, 5.594364, 6.110741], [6.528569, 3.955484, 5.81603], [3.292992, -0.399836, 6.110741], [9.246666, 5.315594, 14.821684]]}}, {"cell": "Σ5(100) twist boundary with one O", "site": "interstitial, with like sites only 2.06 Å apart, 4 neighbours at 2.00 Å and the next at 3.05", "energy_from_the_grain_eV": -0.918, "k_mesh": [4, 4, 2], "energy_eV": -1195424.5041947698, "stress_GPa": [[-0.9226, -0.3725, -1.3239], [-0.3725, -1.2863, -0.3073], [-1.3239, -0.3073, -2.585]], "total_site_moment_bohr_magnetons": 0.0, "start_made_by": "relaxation in the learned potential PET-OMat", "start_angstrom": {"symbols": ["Ir", "Ir", "Ir", "Ir", "Ir", "Ir", "Ir", "Ir", "Ir", "Ir", "Ir", "Ir", "Ir", "Ir", "Ir", "Ir", "Ir", "Ir", "Ir", "Ir", "Ir", "Ir", "Ir", "Ir", "Ir", "Ir", "Ir", "Ir", "Ir", "Ir", "Ir", "Ir", "Ir", "Ir", "Ir", "Ir", "Ir", "Ir", "Ir", "Ir", "Ir", "Ir", "Ir", "Ir", "Ir", "Ir", "Ir", "Ir", "Ir", "Ir", "Ir", "Ir", "Ir", "Ir", "Ir", "Ir", "Ir", "Ir", "Ir", "Ir", "Ir", "Ir", "Ir", "Ir", "Ir", "Ir", "Ir", "Ir", "Ir", "Ir", "Ir", "Ir", "Ir", "Ir", "Ir", "Ir", "Ir", "Ir", "Ir", "Ir", "Ir", "Ir", "Ir", "Ir", "Ir", "Ir", "Ir", "Ir", "Ir", "Ir", "Ir", "Ir", "Ir", "Ir", "Ir", "Ir", "Ir", "Ir", "Ir", "Ir", "O"], "cell": [[8.154992, -2.718331, 0.0], [2.718331, 8.154992, 0.0], [0.0, 0.0, 19.742347]], "positions": [[7.939325, 2.617332, 15.997133], [2.537381, 2.613609, 16.02431], [2.557359, 5.293162, 15.843205], [10.729772, 5.389922, 16.043948], [7.953286, -0.091105, 16.001503], [9.322118, 3.954002, 17.833391], [3.915863, 3.997055, 17.858921], [6.578506, 1.270405, 17.830735], [1.178427, 1.283357, 17.895414], [9.334085, 1.263853, 17.841776], [10.650346, 5.333728, 0.017555], [7.94157, -0.083102, 0.021587], [7.957967, 2.592849, 0.021309], [2.550904, 2.638052, 0.033395], [2.52497, 5.336339, 0.029775], [1.152409, 1.260345, 1.91145], [9.316262, 1.255815, 1.956568], [9.306225, 3.956632, 1.950209], [3.87223, 3.989069, 1.959253], [6.573526, 1.251806, 1.954281], [2.498484, 2.588658, 3.77834], [2.476325, 5.331839, 4.062683], [5.235459, 2.636778, 3.781396], [7.960349, -0.114877, 3.789709], [7.913469, 2.623768, 3.76893], [8.55552, 2.198863, 13.596036], [2.687135, 3.468838, 13.642818], [9.941303, 4.207352, 13.993336], [6.974979, 0.101394, 13.657674], [1.229782, 1.413442, 14.135478], [2.372394, 5.328979, 11.805778], [4.569083, 3.685849, 11.809405], [6.701695, 2.027871, 11.779697], [8.915992, 0.369227, 11.79687], [8.358714, 4.199324, 11.810302], [7.028725, 0.164609, 9.841473], [1.033839, 1.210808, 9.863952], [8.627903, 2.307949, 9.875948], [2.673394, 3.378093, 9.881325], [10.263869, 4.498676, 9.872296], [8.934807, 0.400403, 7.936163], [2.929762, 1.491188, 7.925643], [2.394418, 5.301842, 7.966714], [4.583144, 3.678228, 7.922129], [6.73627, 2.045339, 7.925031], [2.679226, 3.429522, 6.113732], [10.274546, 4.464821, 6.087877], [7.011616, 0.139284, 6.095506], [1.067915, 1.23656, 5.808065], [8.678366, 2.301135, 6.1116], [2.500805, -0.088685, 16.020842], [7.989484, 5.290505, 15.95507], [5.207514, -0.105902, 15.694454], [5.245787, 2.633402, 15.986954], [5.27251, 5.32783, 15.980647], [3.888813, 1.248581, 17.844023], [6.595092, -1.445261, 17.830347], [3.886433, 6.694389, 17.84953], [6.614363, 3.982633, 17.851804], [6.625594, 6.690678, 17.812323], [5.226938, 2.612307, 0.032961], [5.241965, 5.359817, 0.029596], [2.52667, -0.120387, 0.023239], [7.976584, 5.342688, 0.018632], [5.240615, -0.104623, 0.016295], [6.590701, 3.979916, 1.918551], [6.59996, 6.69524, 1.956323], [3.876264, 1.239933, 1.953817], [6.586297, -1.454443, 1.954108], [3.853135, 6.694471, 1.949053], [7.936292, 5.307976, 3.779749], [5.199582, -0.105148, 4.068679], [10.67066, 5.352596, 3.779175], [5.242609, 5.328201, 3.791902], [2.476777, -0.091713, 3.765205], [3.224974, -0.402297, 13.643085], [8.064117, 6.1477, 13.618564], [4.83718, 1.752181, 13.659379], [4.253691, 5.586863, 13.675047], [6.451602, 3.956792, 13.934173], [5.069219, -0.117861, 11.759643], [7.15407, -1.671426, 11.682936], [4.12435, 7.375114, 11.706408], [6.210844, 5.814049, 11.797612], [2.915506, 1.4852, 11.814442], [4.301021, 5.55786, 9.848321], [6.457415, 3.931056, 9.856124], [3.196599, -0.417236, 9.83577], [8.088669, 6.082893, 9.836887], [4.823345, 1.79293, 9.856177], [6.208954, 5.828607, 7.918875], [8.366546, 4.202059, 7.926677], [5.112621, -0.130339, 7.96018], [7.302246, -1.756009, 7.930151], [4.014883, 7.478046, 7.921507], [8.119691, 6.149437, 6.113255], [4.844122, 1.744962, 6.084398], [4.275626, 5.579012, 6.089406], [6.502229, 3.963328, 5.807021], [3.240646, -0.413772, 6.107194], [0.183484, 0.125646, 13.027275]]}, "relaxed_by_dft_angstrom": {"symbols": ["Ir", "Ir", "Ir", "Ir", "Ir", "Ir", "Ir", "Ir", "Ir", "Ir", "Ir", "Ir", "Ir", "Ir", "Ir", "Ir", "Ir", "Ir", "Ir", "Ir", "Ir", "Ir", "Ir", "Ir", "Ir", "Ir", "Ir", "Ir", "Ir", "Ir", "Ir", "Ir", "Ir", "Ir", "Ir", "Ir", "Ir", "Ir", "Ir", "Ir", "Ir", "Ir", "Ir", "Ir", "Ir", "Ir", "Ir", "Ir", "Ir", "Ir", "Ir", "Ir", "Ir", "Ir", "Ir", "Ir", "Ir", "Ir", "Ir", "Ir", "Ir", "Ir", "Ir", "Ir", "Ir", "Ir", "Ir", "Ir", "Ir", "Ir", "Ir", "Ir", "Ir", "Ir", "Ir", "Ir", "Ir", "Ir", "Ir", "Ir", "Ir", "Ir", "Ir", "Ir", "Ir", "Ir", "Ir", "Ir", "Ir", "Ir", "Ir", "Ir", "Ir", "Ir", "Ir", "Ir", "Ir", "Ir", "Ir", "Ir", "O"], "cell": [[8.154992, -2.718331, 0.0], [2.718331, 8.154992, 0.0], [0.0, 0.0, 19.742347]], "positions": [[7.965474, 2.627306, 15.987263], [2.553604, 2.60484, 16.029879], [2.582882, 5.277229, 15.836509], [10.743239, 5.385503, 16.052663], [7.972339, -0.083677, 16.007391], [9.339181, 3.953564, 17.838841], [3.929815, 4.003718, 17.854868], [6.600903, 1.280004, 17.826624], [1.198865, 1.285874, 17.893763], [9.354242, 1.27275, 17.841216], [10.669158, 5.338776, 0.020975], [7.95703, -0.077951, 0.019606], [7.976005, 2.595118, 0.022026], [2.567532, 2.642734, 0.036863], [2.545528, 5.342162, 0.030138], [1.171572, 1.267426, 1.910341], [9.33518, 1.259945, 1.960342], [9.323929, 3.958627, 1.952471], [3.890419, 3.994754, 1.961168], [6.592523, 1.254271, 1.952028], [2.523273, 2.592051, 3.781548], [2.494192, 5.334361, 4.057639], [5.25668, 2.636256, 3.778226], [7.97437, -0.108571, 3.793846], [7.93028, 2.628557, 3.765461], [8.534213, 2.19451, 13.581608], [2.662431, 3.477866, 13.640311], [9.924801, 4.224288, 14.009146], [6.952566, 0.106251, 13.664808], [1.199688, 1.429224, 14.120539], [2.35636, 5.324726, 11.808753], [4.552365, 3.682688, 11.811519], [6.686706, 2.02093, 11.783036], [8.902027, 0.363683, 11.802054], [8.336291, 4.195837, 11.805187], [7.006672, 0.157424, 9.845015], [1.014848, 1.204341, 9.861711], [8.606383, 2.303292, 9.87448], [2.659353, 3.3725, 9.88105], [10.245058, 4.491933, 9.872507], [8.916075, 0.397756, 7.9425], [2.912265, 1.48386, 7.9175], [2.373817, 5.299357, 7.966792], [4.566167, 3.671799, 7.92076], [6.719595, 2.041528, 7.923996], [2.656089, 3.424761, 6.119324], [10.253429, 4.459845, 6.076716], [7.001484, 0.128606, 6.096206], [1.053056, 1.234847, 5.811293], [8.65621, 2.292449, 6.115439], [2.50748, -0.089425, 16.020318], [8.011544, 5.292124, 15.960048], [5.22574, -0.097837, 15.704817], [5.265023, 2.63539, 15.985554], [5.285162, 5.333137, 15.975797], [3.909378, 1.250697, 17.839353], [6.613399, -1.443154, 17.831343], [3.906201, 6.70003, 17.854797], [6.631842, 3.985402, 17.856498], [6.642793, 6.695842, 17.80987], [5.241401, 2.617725, 0.033705], [5.261796, 5.359851, 0.029874], [2.546158, -0.119564, 0.024537], [7.994845, 5.348525, 0.017487], [5.259562, -0.10087, 0.013493], [6.610653, 3.986073, 1.919922], [6.620464, 6.700769, 1.959357], [3.893875, 1.244381, 1.952503], [6.604617, -1.451007, 1.954148], [3.872834, 6.698621, 1.95006], [7.961272, 5.310544, 3.782694], [5.217603, -0.099414, 4.067339], [10.693052, 5.355781, 3.777214], [5.260648, 5.336551, 3.800215], [2.492568, -0.083954, 3.763406], [3.206562, -0.405403, 13.642356], [8.033063, 6.153724, 13.619788], [4.813216, 1.750666, 13.667808], [4.251978, 5.577882, 13.671405], [6.435592, 3.955179, 13.929101], [5.046084, -0.117806, 11.75946], [7.132997, -1.675225, 11.695497], [4.112491, 7.37267, 11.713904], [6.199277, 5.808073, 11.78658], [2.900676, 1.481048, 11.811144], [4.284194, 5.555916, 9.847819], [6.43422, 3.927282, 9.854708], [3.18145, -0.41911, 9.831971], [8.075367, 6.08035, 9.837936], [4.805392, 1.788518, 9.850878], [6.192899, 5.821848, 7.917827], [8.350696, 4.198385, 7.921629], [5.095834, -0.134964, 7.957791], [7.286856, -1.761599, 7.929853], [3.998256, 7.470695, 7.920799], [8.099594, 6.145068, 6.11748], [4.825785, 1.742085, 6.077314], [4.258372, 5.570649, 6.08912], [6.483772, 3.956769, 5.811349], [3.221703, -0.426224, 6.106344], [0.163708, 0.116063, 13.017257]]}}, {"cell": "Σ5(100) twist boundary with one O", "site": "in place of one Ir, 1.0 Å from site 1, with like sites only 2.50 Å apart, 3 neighbours at 1.92–2.13 Å and the next at 2.63", "energy_from_the_grain_eV": -0.899, "k_mesh": [4, 4, 2], "energy_eV": -1183475.8181315293, "stress_GPa": [[1.5733, -0.1035, -0.6169], [-0.1035, 2.0178, 0.1153], [-0.6169, 0.1153, 0.2721]], "total_site_moment_bohr_magnetons": 0.0, "start_made_by": "relaxation in the learned potential PET-OMat", "start_angstrom": {"symbols": ["Ir", "Ir", "Ir", "Ir", "Ir", "Ir", "Ir", "Ir", "Ir", "Ir", "Ir", "Ir", "Ir", "Ir", "Ir", "Ir", "Ir", "Ir", "Ir", "Ir", "Ir", "Ir", "Ir", "Ir", "Ir", "Ir", "Ir", "Ir", "Ir", "Ir", "Ir", "Ir", "Ir", "Ir", "Ir", "Ir", "Ir", "Ir", "Ir", "Ir", "Ir", "Ir", "Ir", "Ir", "Ir", "Ir", "Ir", "O", "Ir", "Ir", "Ir", "Ir", "Ir", "Ir", "Ir", "Ir", "Ir", "Ir", "Ir", "Ir", "Ir", "Ir", "Ir", "Ir", "Ir", "Ir", "Ir", "Ir", "Ir", "Ir", "Ir", "Ir", "Ir", "Ir", "Ir", "Ir", "Ir", "Ir", "Ir", "Ir", "Ir", "Ir", "Ir", "Ir", "Ir", "Ir", "Ir", "Ir", "Ir", "Ir", "Ir", "Ir", "Ir", "Ir", "Ir", "Ir", "Ir", "Ir", "Ir", "Ir"], "cell": [[8.154992, -2.718331, 0.0], [2.718331, 8.154992, 0.0], [0.0, 0.0, 19.742347]], "positions": [[7.842281, 2.610995, 15.988613], [2.410145, 2.580796, 15.992492], [2.432719, 5.316147, 15.68439], [10.584827, 5.340092, 15.989844], [7.882741, -0.126244, 15.995681], [9.215638, 3.949119, 17.827222], [3.775191, 3.97823, 17.823421], [6.483702, 1.243652, 17.821947], [1.059245, 1.241588, 17.860884], [9.230068, 1.243679, 17.826325], [10.548512, 5.316712, 0.024476], [7.847058, -0.091192, 0.017217], [7.859578, 2.586031, 0.023092], [2.435544, 2.609102, 0.022189], [2.412175, 5.321345, 0.026542], [1.031193, 1.25833, 1.941231], [9.229369, 1.248835, 1.952285], [9.210038, 3.959521, 1.955875], [3.776548, 3.975824, 1.96038], [6.472928, 1.243898, 1.95063], [2.410549, 2.582111, 3.795597], [2.432584, 5.313891, 4.081621], [5.151691, 2.610342, 3.798396], [7.819977, -0.101134, 3.786205], [7.835694, 2.625528, 3.794799], [8.735474, 2.318918, 13.661162], [2.737567, 3.427515, 13.657747], [10.346046, 4.473629, 13.653003], [7.05639, 0.152797, 13.654324], [1.09037, 1.233185, 13.957651], [2.463215, 5.322782, 11.782294], [4.634556, 3.683823, 11.814864], [6.799947, 2.057095, 11.82463], [8.995071, 0.410762, 11.828243], [8.437607, 4.21527, 11.831288], [7.101695, 0.150781, 9.86574], [1.113896, 1.222213, 9.893252], [8.696658, 2.308852, 9.895335], [2.756366, 3.382334, 9.898486], [10.33735, 4.508111, 9.890032], [9.024232, 0.409409, 8.041152], [3.026647, 1.48733, 7.959536], [2.470921, 5.315436, 8.004557], [4.662409, 3.683922, 7.960558], [6.803899, 2.037228, 7.960853], [2.776208, 3.427308, 6.131482], [10.315303, 4.445572, 6.127114], [7.922503, 0.276075, 5.669442], [1.094036, 1.296952, 5.90556], [8.748076, 2.225785, 6.122853], [2.405042, -0.107825, 15.988188], [7.847381, 5.301205, 15.996504], [5.149303, -0.119736, 15.689203], [5.147131, 2.622781, 15.988719], [5.16278, 5.311108, 15.994944], [3.776374, 1.231615, 17.826807], [6.495329, -1.460349, 17.826433], [3.765597, 6.680628, 17.825389], [6.492848, 3.959989, 17.861213], [6.508852, 6.682061, 17.829174], [5.114419, 2.595505, 0.022171], [5.124684, 5.345651, 0.022642], [2.412157, -0.129047, 0.029265], [7.868532, 5.325319, 0.014322], [5.130478, -0.111873, 0.020802], [6.489423, 3.963564, 1.921567], [6.496204, 6.682035, 1.953682], [3.763259, 1.235349, 1.954022], [6.480992, -1.451833, 1.966667], [3.75666, 6.6863, 1.967213], [7.833887, 5.308315, 3.787692], [5.107604, -0.125535, 4.067787], [10.562302, 5.345025, 3.811432], [5.158267, 5.31031, 3.786859], [2.380334, -0.099557, 3.798253], [3.295251, -0.405508, 13.661014], [8.175351, 6.148902, 13.662853], [4.902928, 1.752381, 13.652616], [4.343176, 5.579962, 13.649715], [6.533079, 3.950406, 13.961631], [5.181344, -0.134209, 11.784125], [7.367447, -1.748116, 11.824666], [4.099988, 7.487542, 11.813897], [6.282034, 5.829649, 11.818194], [2.999621, 1.487523, 11.831388], [4.393689, 5.598732, 9.879005], [6.551522, 3.952965, 9.888476], [3.278511, -0.415682, 9.871291], [8.193193, 6.104993, 9.875654], [4.904449, 1.784895, 9.879788], [6.297244, 5.842739, 7.935248], [8.431947, 4.196601, 7.936411], [5.239957, -0.130709, 7.944586], [7.363708, -1.739063, 7.935633], [4.086669, 7.504283, 7.939969], [8.192908, 6.160813, 6.108992], [4.934255, 1.735305, 6.116206], [4.342177, 5.588979, 6.127893], [6.534782, 3.931164, 5.840787], [3.311074, -0.384562, 6.111658]]}, "relaxed_by_dft_angstrom": {"symbols": ["Ir", "Ir", "Ir", "Ir", "Ir", "Ir", "Ir", "Ir", "Ir", "Ir", "Ir", "Ir", "Ir", "Ir", "Ir", "Ir", "Ir", "Ir", "Ir", "Ir", "Ir", "Ir", "Ir", "Ir", "Ir", "Ir", "Ir", "Ir", "Ir", "Ir", "Ir", "Ir", "Ir", "Ir", "Ir", "Ir", "Ir", "Ir", "Ir", "Ir", "Ir", "Ir", "Ir", "Ir", "Ir", "Ir", "Ir", "O", "Ir", "Ir", "Ir", "Ir", "Ir", "Ir", "Ir", "Ir", "Ir", "Ir", "Ir", "Ir", "Ir", "Ir", "Ir", "Ir", "Ir", "Ir", "Ir", "Ir", "Ir", "Ir", "Ir", "Ir", "Ir", "Ir", "Ir", "Ir", "Ir", "Ir", "Ir", "Ir", "Ir", "Ir", "Ir", "Ir", "Ir", "Ir", "Ir", "Ir", "Ir", "Ir", "Ir", "Ir", "Ir", "Ir", "Ir", "Ir", "Ir", "Ir", "Ir", "Ir"], "cell": [[8.154992, -2.718331, 0.0], [2.718331, 8.154992, 0.0], [0.0, 0.0, 19.742347]], "positions": [[7.836286, 2.61297, 15.985846], [2.402411, 2.583886, 15.995327], [2.424843, 5.313271, 15.683104], [10.576766, 5.34217, 15.987515], [7.875423, -0.122561, 15.99665], [9.20961, 3.948589, 17.826121], [3.766753, 3.982368, 17.8229], [6.478157, 1.244106, 17.820743], [1.051979, 1.243157, 17.859832], [9.224441, 1.245538, 17.828884], [10.542662, 5.31934, 0.023103], [7.840312, -0.093622, 0.015513], [7.853112, 2.585899, 0.021433], [2.43048, 2.609882, 0.021892], [2.405361, 5.323118, 0.030685], [1.029475, 1.259144, 1.942074], [9.223962, 1.251254, 1.957544], [9.202373, 3.964434, 1.958896], [3.77546, 3.976586, 1.960381], [6.469966, 1.239602, 1.945324], [2.418379, 2.582308, 3.791682], [2.416923, 5.303775, 4.075994], [5.151813, 2.600632, 3.796188], [7.813489, -0.109475, 3.77876], [7.829441, 2.62411, 3.7893], [8.742299, 2.319534, 13.661142], [2.747232, 3.421695, 13.657618], [10.353848, 4.469608, 13.655019], [7.066192, 0.153937, 13.652054], [1.101072, 1.234412, 13.956084], [2.47085, 5.323157, 11.781245], [4.643609, 3.686081, 11.816339], [6.806305, 2.057199, 11.822796], [8.999377, 0.409731, 11.827987], [8.444973, 4.212983, 11.832003], [7.106123, 0.149466, 9.869148], [1.118208, 1.21856, 9.89412], [8.703425, 2.305549, 9.895083], [2.769002, 3.379231, 9.902522], [10.340571, 4.504261, 9.890844], [9.038152, 0.403351, 8.047834], [3.03459, 1.488043, 7.962617], [2.475551, 5.311776, 8.006534], [4.677477, 3.688277, 7.956448], [6.808482, 2.038826, 7.959531], [2.779761, 3.420682, 6.134711], [10.315221, 4.440145, 6.120445], [7.968118, 0.294426, 5.649944], [1.082256, 1.33037, 5.907766], [8.752355, 2.215621, 6.131841], [2.39839, -0.108285, 15.985937], [7.839687, 5.304282, 16.000402], [5.143699, -0.116628, 15.687624], [5.136544, 2.623871, 15.988778], [5.152849, 5.314509, 15.996631], [3.769581, 1.231325, 17.824422], [6.487956, -1.459664, 17.824203], [3.758371, 6.682085, 17.825103], [6.485514, 3.958926, 17.860448], [6.501248, 6.684712, 17.830039], [5.107857, 2.597158, 0.020509], [5.119501, 5.347177, 0.023198], [2.404058, -0.127893, 0.028553], [7.858821, 5.323645, 0.008487], [5.122519, -0.111901, 0.017167], [6.485461, 3.963944, 1.921315], [6.487114, 6.686598, 1.955631], [3.761462, 1.233724, 1.950381], [6.467376, -1.451239, 1.963649], [3.748643, 6.686856, 1.970836], [7.821249, 5.314367, 3.786718], [5.104266, -0.122869, 4.072172], [10.549629, 5.348868, 3.810971], [5.155446, 5.308623, 3.791943], [2.371758, -0.09742, 3.805845], [3.30119, -0.40464, 13.664661], [8.182065, 6.145626, 13.667123], [4.910361, 1.753603, 13.648675], [4.349225, 5.578327, 13.648973], [6.538609, 3.95044, 13.965241], [5.190345, -0.135866, 11.785451], [7.372661, -1.751262, 11.827219], [4.106903, 7.486542, 11.81477], [6.287932, 5.826229, 11.821792], [3.00745, 1.486789, 11.830137], [4.401013, 5.600385, 9.879812], [6.558963, 3.958128, 9.888142], [3.281468, -0.417282, 9.872506], [8.19843, 6.108564, 9.878194], [4.910782, 1.782874, 9.878868], [6.305461, 5.840728, 7.927788], [8.439112, 4.193987, 7.936833], [5.241708, -0.13531, 7.945788], [7.367577, -1.740619, 7.931951], [4.085187, 7.502378, 7.937889], [8.196755, 6.154375, 6.108324], [4.936383, 1.737109, 6.124244], [4.340196, 5.589871, 6.122668], [6.542896, 3.916625, 5.856946], [3.315982, -0.378502, 6.112839]]}}], "run_times": ["r²SCAN equation of state in the DFT code (1 atoms): 7 s on 16 vCPUs (AMD EPYC).", "vibrations with the learned potential PET-OMat (108 atoms): 88 s on 16 vCPUs (AMD EPYC).", "search for sites, and vibrations, with the learned potential PET-OMat, 4 runs (88 to 108 atoms): 149 to 228 s each on 16 vCPUs (AMD EPYC, Intel Xeon).", "r²SCAN relaxation, 14 runs (88 to 109 atoms): 32 to 1,231 s each on 16 vCPUs (AMD EPYC, Intel Xeon).", "r²SCAN relaxation (108 atoms): 1,179 s on 60 vCPUs (AMD EPYC).", "search for the boundary's structure with the learned potential PET-OMat, 3 runs (88 to 100 atoms): 63 to 69 s each on 16 vCPUs (AMD EPYC)."]}